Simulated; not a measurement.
{"material": "Mo in Ag at 850 K", "family": "solutes at the grain boundaries of a chip's metals", "design": {"metal": "Ag", "solute": "Mo", "kelvin": 850}, "subject": "A solute's segregation to high-angle grain boundaries of a metal", "method": "The DFT code: r²SCAN with PAW at 420 eV and Gaussian smearing of 0.2 eV, extrapolated to none, with spin where the host is Ni, and a starting spin on solutes that may keep one. One solute lies in a cube of 108 atoms, or at one of three high-angle boundaries in a periodic bicrystal of 88 to 100. The learned potential PET-OMat (or PET-MAD, for O and F in Ni) picks up to four sites at each, and DFT relaxes them. The boundaries' widths, the harmonic vibrations and the thermal expansion come from such a potential. White and Coghlan's isotherm combines the sites. Each energy is corrected, from DFT's stress, for the strain that the cell would release if the grain could swell or the boundary widen. The boundary's stiffness is the potential's.", "check_against_measurements": {"summary": "Fourteen pairs, eleven in Cu or Ni and one each in Al, Pt and Nb, were compared with tracer diffusion, Auger spectra, microanalysis and boundary energies (among them Divinski and co-workers' on Ag, Bi, Ge and Ni in Cu), whose methods can differ by 0.3 eV, and by 0.9 for Fe in Cu. The change between two solutes, which was tested only in Cu and Ni, was 0.28 eV off, against 0.46 for predicting no change (in Cu alone, 0.27 against 0.34), with 17 of 18 large changes in the right direction, and our values were on average 0.2 eV too strong, and up to 0.5, or 0.7 for Co in Nb, a metal that isn't offered because one of our boundaries in it is unsound. The measured values were about 0.6 of ours, so the error grows with the strength, and none stronger than −1.1 eV was checked outside Fe. In Fe, which isn't offered, ten pairs did worse than predicting no change (0.55 against 0.35). Six more pairs, whose measurements are probably only bounds, came out 0.2 to 0.7 eV stronger than those, and nothing checks a solute in Ag, the deepest site or the added volume. The clean boundaries' energies, which the reports print, failed a check against hot metals (0.92 J/m² in Cu, against 0.63).", "properties": {"free energy of segregation to the boundaries": {"bar": "missed, with an error in a change of 0.28 eV on the fourteen pairs that we picked after seeing the measurements and before calculating, which is just at the bar and beats the 0.46 of predicting no change, and of 0.47 eV, with 12 of 18 large changes in the right direction, under the rules as first written, where predicting no change gives 0.39", "least_change_taken_as_resolved": "0.55 eV"}}, "failed": {"a clean boundary's energy": "an error in a change of 0.60 in the logarithm, against a bar of 0.30 and 0.50 for predicting no change"}}, "limits": "Three ordered boundaries stand for a polycrystal's. The sites fill independently, so solutes neither attract nor repel one another, beyond their own images 7 to 10 Å away. Whether the solute would dissolve or precipitate isn't tested. A site is set aside if the boundary rebuilds around it and stays so without the solute. In the small cell one grain can slide about 1 Å towards a solute. Such sites are kept, and their number is rough. A solute with no preference comes out near −0.05 eV, since the sites that are counted can make several monolayers. A solute with spin starts from one state in each cell, and no lower one is sought. In test cells of non-magnetic metals, of which only Cu's had a grain boundary, other starts lowered none by more than 0.13 eV, except Co in Au (0.7 eV).", "values": [{"property": "volume that one dissolved atom adds", "value": 1.727, "unit": "Å³"}, {"property": "free energy of segregation to the boundaries", "value": -0.052, "unit": "eV"}, {"property": "segregation energy at the deepest site that was calculated", "value": -0.066, "unit": "eV"}], "free_energy_of_segregation_eV_by_kelvin": {"400": -0.032, "500": -0.036, "600": -0.04, "700": -0.044, "800": -0.05, "900": -0.055}, "report": "Ag is fcc here, with a = 4.105 Å and a bulk modulus of 102 GPa.\nIn the grain, Mo (in place of one Ag, 12 neighbours at 2.91 Å and the next at 4.10, +2.8 µB) changes the volume by +1.73 Å³, or +10% of one Ag atom's. The learned potential PET-OMat relaxed that cell, and r²SCAN relaxed it further.\nThe energy to move one Mo from the grain to each site, without vibrations, so that a negative one attracts it. The learned potential PET-OMat picked and first relaxed these sites, and r²SCAN in the DFT code relaxed them further wherever its forces asked for that. A site's number names a place in that clean boundary, and is the same for every solute in this metal. Its count can take in other sites that are nearly alike.\n  Σ5(210) tilt, clean 0.58 J/m² at 0 K:\n    -0.00 eV, counted as 10.6 sites/nm² (in place of one Ag, 0.0 Å from site 6, 12 neighbours at 2.79–2.99 Å and the next at 4.06, +2.6 µB)\n    +0.00 eV, counted as 10.6 sites/nm² (in place of one Ag, 0.1 Å from site 2, 11 neighbours at 2.85–3.04 Å and the next at 3.74, +2.9 µB)\n    +0.03 eV, counted as 10.6 sites/nm² (in place of one Ag, 0.0 Å from site 4, 12 neighbours at 2.83–3.02 Å and the next at 3.93, +2.7 µB)\n    +0.56 eV, counted as 5.3 sites/nm² (interstitial, 11 neighbours at 2.66–3.25 Å and the next at 4.10, +2.4 µB)\n  Σ9(221) tilt, clean 0.45 J/m² at 0 K:\n    +0.02 eV, counted as 15.8 sites/nm² (in place of one Ag, 0.0 Å from site 10, with like sites only 2.90 Å apart, 12 neighbours at 2.87–2.95 Å and the next at 4.05, +2.8 µB)\n    +0.07 eV, counted as 7.9 sites/nm² (in place of one Ag, 0.1 Å from site 5, with like sites only 2.90 Å apart, 12 neighbours at 2.88–3.41 Å and the next at 3.97, +2.9 µB)\n    +0.09 eV, counted as 7.9 sites/nm² (in place of one Ag, 0.1 Å from site 7, with like sites only 2.90 Å apart, 11 neighbours at 2.86–2.96 Å and the next at 4.01, +2.8 µB)\n  Σ5(100) twist, clean 0.47 J/m² at 0 K:\n    -0.07 eV, counted as 4.7 sites/nm² (in place of one Ag, 0.0 Å from site 2, 12 neighbours at 3.01–3.03 Å and the next at 4.03, +3.1 µB)\n    -0.04 eV, counted as 19.0 sites/nm² (in place of one Ag, 0.0 Å from site 3, with like sites only 2.85 Å apart, 12 neighbours at 2.87–3.03 Å and the next at 4.03, +2.7 µB)\n    +0.02 eV, counted as 4.7 sites/nm² (in place of one Ag, 0.0 Å from site 4, 12 neighbours at 2.88–2.94 Å and the next at 4.07, +2.7 µB)\nTo the three boundaries together, at 850 K and a quarter of a monolayer, the free energy of segregation is -0.05 eV. It would be -0.07 without the vibrations and thermal expansion, which are the learned potential's, on the structures that it relaxed.", "cells": [{"cell": "clean grain", "dft_version": "0.2.0", "k_mesh": [6, 6, 6], "energy_eV": -821225.5032094361, "stress_GPa": [[0.0319, -0.0, 0.0], [-0.0, 0.0319, -0.0], [0.0, -0.0, 0.0319]], "total_site_moment_bohr_magnetons": 0.0, "start_made_by": "the ideal lattice", "start_angstrom": {"symbols": ["Ag", "Ag", "Ag", "Ag", "Ag", "Ag", "Ag", "Ag", "Ag", "Ag", "Ag", "Ag", "Ag", "Ag", "Ag", "Ag", "Ag", "Ag", "Ag", "Ag", "Ag", "Ag", "Ag", "Ag", "Ag", "Ag", "Ag", "Ag", "Ag", "Ag", "Ag", "Ag", "Ag", "Ag", "Ag", "Ag", "Ag", "Ag", "Ag", "Ag", "Ag", "Ag", "Ag", "Ag", "Ag", "Ag", "Ag", "Ag", "Ag", "Ag", "Ag", "Ag", "Ag", "Ag", "Ag", "Ag", "Ag", "Ag", "Ag", "Ag", "Ag", "Ag", "Ag", "Ag", "Ag", "Ag", "Ag", "Ag", "Ag", "Ag", "Ag", "Ag", "Ag", "Ag", "Ag", "Ag", "Ag", "Ag", "Ag", "Ag", "Ag", "Ag", "Ag", "Ag", "Ag", "Ag", "Ag", "Ag", "Ag", "Ag", "Ag", "Ag", "Ag", "Ag", "Ag", "Ag", "Ag", "Ag", "Ag", "Ag", "Ag", "Ag", "Ag", "Ag", "Ag", "Ag", "Ag", "Ag"], "cell": [[12.3144, 0.0, 0.0], [0.0, 12.3144, 0.0], [0.0, 0.0, 12.3144]], "positions": [[0.0, 0.0, 0.0], [0.0, 2.0524, 2.0524], [2.0524, 0.0, 2.0524], [2.0524, 2.0524, 0.0], [0.0, 0.0, 4.1048], [0.0, 2.0524, 6.1572], [2.0524, 0.0, 6.1572], [2.0524, 2.0524, 4.1048], [0.0, 0.0, 8.2096], [0.0, 2.0524, 10.262], [2.0524, 0.0, 10.262], [2.0524, 2.0524, 8.2096], [0.0, 4.1048, 0.0], [0.0, 6.1572, 2.0524], [2.0524, 4.1048, 2.0524], [2.0524, 6.1572, 0.0], [0.0, 4.1048, 4.1048], [0.0, 6.1572, 6.1572], [2.0524, 4.1048, 6.1572], [2.0524, 6.1572, 4.1048], [0.0, 4.1048, 8.2096], [0.0, 6.1572, 10.262], [2.0524, 4.1048, 10.262], [2.0524, 6.1572, 8.2096], [0.0, 8.2096, 0.0], [0.0, 10.262, 2.0524], [2.0524, 8.2096, 2.0524], [2.0524, 10.262, 0.0], [0.0, 8.2096, 4.1048], [0.0, 10.262, 6.1572], [2.0524, 8.2096, 6.1572], [2.0524, 10.262, 4.1048], [0.0, 8.2096, 8.2096], [0.0, 10.262, 10.262], [2.0524, 8.2096, 10.262], [2.0524, 10.262, 8.2096], [4.1048, 0.0, 0.0], [4.1048, 2.0524, 2.0524], [6.1572, 0.0, 2.0524], [6.1572, 2.0524, 0.0], [4.1048, 0.0, 4.1048], [4.1048, 2.0524, 6.1572], [6.1572, 0.0, 6.1572], [6.1572, 2.0524, 4.1048], [4.1048, 0.0, 8.2096], [4.1048, 2.0524, 10.262], [6.1572, 0.0, 10.262], [6.1572, 2.0524, 8.2096], [4.1048, 4.1048, 0.0], [4.1048, 6.1572, 2.0524], [6.1572, 4.1048, 2.0524], [6.1572, 6.1572, 0.0], [4.1048, 4.1048, 4.1048], [4.1048, 6.1572, 6.1572], [6.1572, 4.1048, 6.1572], [6.1572, 6.1572, 4.1048], [4.1048, 4.1048, 8.2096], [4.1048, 6.1572, 10.262], [6.1572, 4.1048, 10.262], [6.1572, 6.1572, 8.2096], [4.1048, 8.2096, 0.0], [4.1048, 10.262, 2.0524], [6.1572, 8.2096, 2.0524], [6.1572, 10.262, 0.0], [4.1048, 8.2096, 4.1048], [4.1048, 10.262, 6.1572], [6.1572, 8.2096, 6.1572], [6.1572, 10.262, 4.1048], [4.1048, 8.2096, 8.2096], [4.1048, 10.262, 10.262], [6.1572, 8.2096, 10.262], [6.1572, 10.262, 8.2096], [8.2096, 0.0, 0.0], [8.2096, 2.0524, 2.0524], [10.262, 0.0, 2.0524], [10.262, 2.0524, 0.0], [8.2096, 0.0, 4.1048], [8.2096, 2.0524, 6.1572], [10.262, 0.0, 6.1572], [10.262, 2.0524, 4.1048], [8.2096, 0.0, 8.2096], [8.2096, 2.0524, 10.262], [10.262, 0.0, 10.262], [10.262, 2.0524, 8.2096], [8.2096, 4.1048, 0.0], [8.2096, 6.1572, 2.0524], [10.262, 4.1048, 2.0524], [10.262, 6.1572, 0.0], [8.2096, 4.1048, 4.1048], [8.2096, 6.1572, 6.1572], [10.262, 4.1048, 6.1572], [10.262, 6.1572, 4.1048], [8.2096, 4.1048, 8.2096], [8.2096, 6.1572, 10.262], [10.262, 4.1048, 10.262], [10.262, 6.1572, 8.2096], [8.2096, 8.2096, 0.0], [8.2096, 10.262, 2.0524], [10.262, 8.2096, 2.0524], [10.262, 10.262, 0.0], [8.2096, 8.2096, 4.1048], [8.2096, 10.262, 6.1572], [10.262, 8.2096, 6.1572], [10.262, 10.262, 4.1048], [8.2096, 8.2096, 8.2096], [8.2096, 10.262, 10.262], [10.262, 8.2096, 10.262], [10.262, 10.262, 8.2096]]}, "relaxed_by_dft_angstrom": {"symbols": ["Ag", "Ag", "Ag", "Ag", "Ag", "Ag", "Ag", "Ag", "Ag", "Ag", "Ag", "Ag", "Ag", "Ag", "Ag", "Ag", "Ag", "Ag", "Ag", "Ag", "Ag", "Ag", "Ag", "Ag", "Ag", "Ag", "Ag", "Ag", "Ag", "Ag", "Ag", "Ag", "Ag", "Ag", "Ag", "Ag", "Ag", "Ag", "Ag", "Ag", "Ag", "Ag", "Ag", "Ag", "Ag", "Ag", "Ag", "Ag", "Ag", "Ag", "Ag", "Ag", "Ag", "Ag", "Ag", "Ag", "Ag", "Ag", "Ag", "Ag", "Ag", "Ag", "Ag", "Ag", "Ag", "Ag", "Ag", "Ag", "Ag", "Ag", "Ag", "Ag", "Ag", "Ag", "Ag", "Ag", "Ag", "Ag", "Ag", "Ag", "Ag", "Ag", "Ag", "Ag", "Ag", "Ag", "Ag", "Ag", "Ag", "Ag", "Ag", "Ag", "Ag", "Ag", "Ag", "Ag", "Ag", "Ag", "Ag", "Ag", "Ag", "Ag", "Ag", "Ag", "Ag", "Ag", "Ag", "Ag"], "cell": [[12.3144, 0.0, 0.0], [0.0, 12.3144, 0.0], [0.0, 0.0, 12.3144]], "positions": [[0.0, 0.0, 0.0], [0.0, 2.0524, 2.0524], [2.0524, 0.0, 2.0524], [2.0524, 2.0524, 0.0], [0.0, 0.0, 4.1048], [0.0, 2.0524, 6.1572], [2.0524, 0.0, 6.1572], [2.0524, 2.0524, 4.1048], [0.0, 0.0, 8.2096], [0.0, 2.0524, 10.262], [2.0524, 0.0, 10.262], [2.0524, 2.0524, 8.2096], [0.0, 4.1048, 0.0], [0.0, 6.1572, 2.0524], [2.0524, 4.1048, 2.0524], [2.0524, 6.1572, 0.0], [0.0, 4.1048, 4.1048], [0.0, 6.1572, 6.1572], [2.0524, 4.1048, 6.1572], [2.0524, 6.1572, 4.1048], [0.0, 4.1048, 8.2096], [0.0, 6.1572, 10.262], [2.0524, 4.1048, 10.262], [2.0524, 6.1572, 8.2096], [0.0, 8.2096, 0.0], [0.0, 10.262, 2.0524], [2.0524, 8.2096, 2.0524], [2.0524, 10.262, 0.0], [0.0, 8.2096, 4.1048], [0.0, 10.262, 6.1572], [2.0524, 8.2096, 6.1572], [2.0524, 10.262, 4.1048], [0.0, 8.2096, 8.2096], [0.0, 10.262, 10.262], [2.0524, 8.2096, 10.262], [2.0524, 10.262, 8.2096], [4.1048, 0.0, 0.0], [4.1048, 2.0524, 2.0524], [6.1572, 0.0, 2.0524], [6.1572, 2.0524, 0.0], [4.1048, 0.0, 4.1048], [4.1048, 2.0524, 6.1572], [6.1572, 0.0, 6.1572], [6.1572, 2.0524, 4.1048], [4.1048, 0.0, 8.2096], [4.1048, 2.0524, 10.262], [6.1572, 0.0, 10.262], [6.1572, 2.0524, 8.2096], [4.1048, 4.1048, 0.0], [4.1048, 6.1572, 2.0524], [6.1572, 4.1048, 2.0524], [6.1572, 6.1572, 0.0], [4.1048, 4.1048, 4.1048], [4.1048, 6.1572, 6.1572], [6.1572, 4.1048, 6.1572], [6.1572, 6.1572, 4.1048], [4.1048, 4.1048, 8.2096], [4.1048, 6.1572, 10.262], [6.1572, 4.1048, 10.262], [6.1572, 6.1572, 8.2096], [4.1048, 8.2096, 0.0], [4.1048, 10.262, 2.0524], [6.1572, 8.2096, 2.0524], [6.1572, 10.262, 0.0], [4.1048, 8.2096, 4.1048], [4.1048, 10.262, 6.1572], [6.1572, 8.2096, 6.1572], [6.1572, 10.262, 4.1048], [4.1048, 8.2096, 8.2096], [4.1048, 10.262, 10.262], [6.1572, 8.2096, 10.262], [6.1572, 10.262, 8.2096], [8.2096, 0.0, 0.0], [8.2096, 2.0524, 2.0524], [10.262, 0.0, 2.0524], [10.262, 2.0524, 0.0], [8.2096, 0.0, 4.1048], [8.2096, 2.0524, 6.1572], [10.262, 0.0, 6.1572], [10.262, 2.0524, 4.1048], [8.2096, 0.0, 8.2096], [8.2096, 2.0524, 10.262], [10.262, 0.0, 10.262], [10.262, 2.0524, 8.2096], [8.2096, 4.1048, 0.0], [8.2096, 6.1572, 2.0524], [10.262, 4.1048, 2.0524], [10.262, 6.1572, 0.0], [8.2096, 4.1048, 4.1048], [8.2096, 6.1572, 6.1572], [10.262, 4.1048, 6.1572], [10.262, 6.1572, 4.1048], [8.2096, 4.1048, 8.2096], [8.2096, 6.1572, 10.262], [10.262, 4.1048, 10.262], [10.262, 6.1572, 8.2096], [8.2096, 8.2096, 0.0], [8.2096, 10.262, 2.0524], [10.262, 8.2096, 2.0524], [10.262, 10.262, 0.0], [8.2096, 8.2096, 4.1048], [8.2096, 10.262, 6.1572], [10.262, 8.2096, 6.1572], [10.262, 10.262, 4.1048], [8.2096, 8.2096, 8.2096], [8.2096, 10.262, 10.262], [10.262, 8.2096, 10.262], [10.262, 10.262, 8.2096]]}}, {"cell": "grain with one Mo", "site": "in place of one Ag, 12 neighbours at 2.91 Å and the next at 4.10, +2.8 µB", "energy_from_the_grain_eV": 0.0, "dft_version": "0.2.0", "k_mesh": [6, 6, 6], "energy_eV": -818586.6732160826, "stress_GPa": [[-0.0626, -0.0, -0.0], [-0.0, -0.0626, 0.0], [-0.0, 0.0, -0.0626]], "total_site_moment_bohr_magnetons": 3.06, "start_made_by": "relaxation in the learned potential PET-OMat", "start_angstrom": {"symbols": ["Mo", "Ag", "Ag", "Ag", "Ag", "Ag", "Ag", "Ag", "Ag", "Ag", "Ag", "Ag", "Ag", "Ag", "Ag", "Ag", "Ag", "Ag", "Ag", "Ag", "Ag", "Ag", "Ag", "Ag", "Ag", "Ag", "Ag", "Ag", "Ag", "Ag", "Ag", "Ag", "Ag", "Ag", "Ag", "Ag", "Ag", "Ag", "Ag", "Ag", "Ag", "Ag", "Ag", "Ag", "Ag", "Ag", "Ag", "Ag", "Ag", "Ag", "Ag", "Ag", "Ag", "Ag", "Ag", "Ag", "Ag", "Ag", "Ag", "Ag", "Ag", "Ag", "Ag", "Ag", "Ag", "Ag", "Ag", "Ag", "Ag", "Ag", "Ag", "Ag", "Ag", "Ag", "Ag", "Ag", "Ag", "Ag", "Ag", "Ag", "Ag", "Ag", "Ag", "Ag", "Ag", "Ag", "Ag", "Ag", "Ag", "Ag", "Ag", "Ag", "Ag", "Ag", "Ag", "Ag", "Ag", "Ag", "Ag", "Ag", "Ag", "Ag", "Ag", "Ag", "Ag", "Ag", "Ag", "Ag"], "cell": [[12.3144, 0.0, 0.0], [0.0, 12.3144, 0.0], [0.0, 0.0, 12.3144]], "positions": [[0.001141, 0.002503, 0.005775], [0.001141, 2.048542, 2.051814], [2.047181, 0.002503, 2.051814], [2.047181, 2.048542, 0.005775], [0.001141, 0.002503, 4.114618], [0.001141, 2.054545, 6.162975], [2.053183, 0.002503, 6.162975], [2.053186, 2.054548, 4.111129], [0.001141, 0.002503, 8.211332], [0.001141, 2.048542, 10.274136], [2.047181, 0.002503, 10.274136], [2.053186, 2.054548, 8.214821], [0.001141, 4.111346, 0.005775], [0.001141, 6.159703, 2.057817], [2.053186, 4.107857, 2.057819], [2.053183, 6.159703, 0.005775], [0.001141, 4.105793, 4.109065], [0.001141, 6.159703, 6.162975], [2.052663, 4.106929, 6.162975], [2.052663, 6.159703, 4.110201], [0.001141, 4.105793, 8.216885], [0.001141, 6.159703, 10.268133], [2.053186, 4.107857, 10.268131], [2.052663, 6.159703, 8.215749], [0.001141, 8.20806, 0.005775], [0.001141, 10.270864, 2.051814], [2.053186, 8.211549, 2.057819], [2.047181, 10.270864, 0.005775], [0.001141, 8.213613, 4.109065], [0.001141, 10.264861, 6.162975], [2.052663, 8.212477, 6.162975], [2.053186, 10.264859, 4.111129], [0.001141, 8.213613, 8.216885], [0.001141, 10.270864, 10.274136], [2.053186, 8.211549, 10.268131], [2.053186, 10.264859, 8.214821], [4.109984, 0.002503, 0.005775], [4.106495, 2.054548, 2.057819], [6.158341, 0.002503, 2.057817], [6.158341, 2.054545, 0.005775], [4.104431, 0.002503, 4.109065], [4.105567, 2.054024, 6.162975], [6.158341, 0.002503, 6.162975], [6.158341, 2.054024, 4.110201], [4.104431, 0.002503, 8.216885], [4.106495, 2.054548, 10.268131], [6.158341, 0.002503, 10.268133], [6.158341, 2.054024, 8.215749], [4.104431, 4.105793, 0.005775], [4.105567, 6.159703, 2.057296], [6.158341, 4.106929, 2.057296], [6.158341, 6.159703, 0.005775], [4.105328, 4.10669, 4.109962], [4.105127, 6.159703, 6.162975], [6.158341, 4.106489, 6.162975], [6.158341, 6.159703, 4.109761], [4.105328, 4.10669, 8.215988], [4.105567, 6.159703, 10.268654], [6.158341, 4.106929, 10.268654], [6.158341, 6.159703, 8.216189], [4.104431, 8.213613, 0.005775], [4.106495, 10.264859, 2.057819], [6.158341, 8.212477, 2.057296], [6.158341, 10.264861, 0.005775], [4.105328, 8.212716, 4.109962], [4.105567, 10.265382, 6.162975], [6.158341, 8.212917, 6.162975], [6.158341, 10.265382, 4.110201], [4.105328, 8.212716, 8.215988], [4.106495, 10.264859, 10.268131], [6.158341, 8.212477, 10.268654], [6.158341, 10.265382, 8.215749], [8.206698, 0.002503, 0.005775], [8.210188, 2.054548, 2.057819], [10.269502, 0.002503, 2.051814], [10.269502, 2.048542, 0.005775], [8.212252, 0.002503, 4.109065], [8.211116, 2.054024, 6.162975], [10.263499, 0.002503, 6.162975], [10.263497, 2.054548, 4.111129], [8.212252, 0.002503, 8.216885], [8.210188, 2.054548, 10.268131], [10.269502, 0.002503, 10.274136], [10.263497, 2.054548, 8.214821], [8.212252, 4.105793, 0.005775], [8.211116, 6.159703, 2.057296], [10.263497, 4.107857, 2.057819], [10.263499, 6.159703, 0.005775], [8.211355, 4.10669, 4.109962], [8.211556, 6.159703, 6.162975], [10.26402, 4.106929, 6.162975], [10.26402, 6.159703, 4.110201], [8.211355, 4.10669, 8.215988], [8.211116, 6.159703, 10.268654], [10.263497, 4.107857, 10.268131], [10.26402, 6.159703, 8.215749], [8.212252, 8.213613, 0.005775], [8.210188, 10.264859, 2.057819], [10.263497, 8.211549, 2.057819], [10.269502, 10.270864, 0.005775], [8.211355, 8.212716, 4.109962], [8.211116, 10.265382, 6.162975], [10.26402, 8.212477, 6.162975], [10.263497, 10.264859, 4.111129], [8.211355, 8.212716, 8.215988], [8.210188, 10.264859, 10.268131], [10.263497, 8.211549, 10.268131], [10.263497, 10.264859, 8.214821]]}, "relaxed_by_dft_angstrom": {"symbols": ["Mo", "Ag", "Ag", "Ag", "Ag", "Ag", "Ag", "Ag", "Ag", "Ag", "Ag", "Ag", "Ag", "Ag", "Ag", "Ag", "Ag", "Ag", "Ag", "Ag", "Ag", "Ag", "Ag", "Ag", "Ag", "Ag", "Ag", "Ag", "Ag", "Ag", "Ag", "Ag", "Ag", "Ag", "Ag", "Ag", "Ag", "Ag", "Ag", "Ag", "Ag", "Ag", "Ag", "Ag", "Ag", "Ag", "Ag", "Ag", "Ag", "Ag", "Ag", "Ag", "Ag", "Ag", "Ag", "Ag", "Ag", "Ag", "Ag", "Ag", "Ag", "Ag", "Ag", "Ag", "Ag", "Ag", "Ag", "Ag", "Ag", "Ag", "Ag", "Ag", "Ag", "Ag", "Ag", "Ag", "Ag", "Ag", "Ag", "Ag", "Ag", "Ag", "Ag", "Ag", "Ag", "Ag", "Ag", "Ag", "Ag", "Ag", "Ag", "Ag", "Ag", "Ag", "Ag", "Ag", "Ag", "Ag", "Ag", "Ag", "Ag", "Ag", "Ag", "Ag", "Ag", "Ag", "Ag", "Ag"], "cell": [[12.3144, 0.0, 0.0], [0.0, 12.3144, 0.0], [0.0, 0.0, 12.3144]], "positions": [[0.001141, 0.002503, 0.005775], [0.001141, 2.062649, 2.065921], [2.061287, 0.002503, 2.065921], [2.061287, 2.062649, 0.005775], [0.001141, 0.002503, 4.110727], [0.001141, 2.054286, 6.162975], [2.052924, 0.002503, 6.162975], [2.055352, 2.056714, 4.11396], [0.001141, 0.002503, 8.215223], [0.001141, 2.062649, 10.260029], [2.061287, 0.002503, 10.260029], [2.055352, 2.056714, 8.21199], [0.001141, 4.107456, 0.005775], [0.001141, 6.159703, 2.057558], [2.055352, 4.110689, 2.059986], [2.052924, 6.159703, 0.005775], [0.001141, 4.110777, 4.114049], [0.001141, 6.159703, 6.162975], [2.054492, 4.10836, 6.162975], [2.054492, 6.159703, 4.111632], [0.001141, 4.110777, 8.211901], [0.001141, 6.159703, 10.268392], [2.055352, 4.110689, 10.265964], [2.054492, 6.159703, 8.214318], [0.001141, 8.211951, 0.005775], [0.001141, 10.256758, 2.065921], [2.055352, 8.208718, 2.059986], [2.061287, 10.256758, 0.005775], [0.001141, 8.208629, 4.114049], [0.001141, 10.26512, 6.162975], [2.054492, 8.211046, 6.162975], [2.055352, 10.262692, 4.11396], [0.001141, 8.208629, 8.211901], [0.001141, 10.256758, 10.260029], [2.055352, 8.208718, 10.265964], [2.055352, 10.262692, 8.21199], [4.106094, 0.002503, 0.005775], [4.109327, 2.056714, 2.059986], [6.158341, 0.002503, 2.057558], [6.158341, 2.054286, 0.005775], [4.109415, 0.002503, 4.114049], [4.106998, 2.055854, 6.162975], [6.158341, 0.002503, 6.162975], [6.158341, 2.055854, 4.111632], [4.109415, 0.002503, 8.211901], [4.109327, 2.056714, 10.265964], [6.158341, 0.002503, 10.268392], [6.158341, 2.055854, 8.214318], [4.109415, 4.110777, 0.005775], [4.106998, 6.159703, 2.059126], [6.158341, 4.10836, 2.059126], [6.158341, 6.159703, 0.005775], [4.106891, 4.108253, 4.111525], [4.10642, 6.159703, 6.162975], [6.158341, 4.107782, 6.162975], [6.158341, 6.159703, 4.111054], [4.106891, 4.108253, 8.214425], [4.106998, 6.159703, 10.266824], [6.158341, 4.10836, 10.266824], [6.158341, 6.159703, 8.214896], [4.109415, 8.208629, 0.005775], [4.109327, 10.262692, 2.059986], [6.158341, 8.211046, 2.059126], [6.158341, 10.26512, 0.005775], [4.106891, 8.211153, 4.111525], [4.106998, 10.263552, 6.162975], [6.158341, 8.211624, 6.162975], [6.158341, 10.263552, 4.111632], [4.106891, 8.211153, 8.214425], [4.109327, 10.262692, 10.265964], [6.158341, 8.211046, 10.266824], [6.158341, 10.263552, 8.214318], [8.210589, 0.002503, 0.005775], [8.207356, 2.056714, 2.059986], [10.255396, 0.002503, 2.065921], [10.255396, 2.062649, 0.005775], [8.207268, 0.002503, 4.114049], [8.209685, 2.055854, 6.162975], [10.263759, 0.002503, 6.162975], [10.26133, 2.056714, 4.11396], [8.207268, 0.002503, 8.211901], [8.207356, 2.056714, 10.265964], [10.255396, 0.002503, 10.260029], [10.26133, 2.056714, 8.21199], [8.207268, 4.110777, 0.005775], [8.209685, 6.159703, 2.059126], [10.26133, 4.110689, 2.059986], [10.263759, 6.159703, 0.005775], [8.209791, 4.108253, 4.111525], [8.210263, 6.159703, 6.162975], [10.26219, 4.10836, 6.162975], [10.26219, 6.159703, 4.111632], [8.209791, 4.108253, 8.214425], [8.209685, 6.159703, 10.266824], [10.26133, 4.110689, 10.265964], [10.26219, 6.159703, 8.214318], [8.207268, 8.208629, 0.005775], [8.207356, 10.262692, 2.059986], [10.26133, 8.208718, 2.059986], [10.255396, 10.256758, 0.005775], [8.209791, 8.211153, 4.111525], [8.209685, 10.263552, 6.162975], [10.26219, 8.211046, 6.162975], [10.26133, 10.262692, 4.11396], [8.209791, 8.211153, 8.214425], [8.207356, 10.262692, 10.265964], [10.26133, 8.208718, 10.265964], [10.26133, 10.262692, 8.21199]]}}, {"cell": "clean Σ5(210) tilt boundary", "dft_version": "0.2.0", "k_mesh": [4, 4, 2], "energy_eV": -669141.2362920506, "stress_GPa": [[1.3057, 0.0132, -0.051], [0.0132, 1.2014, -0.0034], [-0.051, -0.0034, -0.1308]], "total_site_moment_bohr_magnetons": 0.0, "start_made_by": "relaxation in the learned potential PET-OMat", "start_angstrom": {"symbols": ["Ag", "Ag", "Ag", "Ag", "Ag", "Ag", "Ag", "Ag", "Ag", "Ag", "Ag", "Ag", "Ag", "Ag", "Ag", "Ag", "Ag", "Ag", "Ag", "Ag", "Ag", "Ag", "Ag", "Ag", "Ag", "Ag", "Ag", "Ag", "Ag", "Ag", "Ag", "Ag", "Ag", "Ag", "Ag", "Ag", "Ag", "Ag", "Ag", "Ag", "Ag", "Ag", "Ag", "Ag", "Ag", "Ag", "Ag", "Ag", "Ag", "Ag", "Ag", "Ag", "Ag", "Ag", "Ag", "Ag", "Ag", "Ag", "Ag", "Ag", "Ag", "Ag", "Ag", "Ag", "Ag", "Ag", "Ag", "Ag", "Ag", "Ag", "Ag", "Ag", "Ag", "Ag", "Ag", "Ag", "Ag", "Ag", "Ag", "Ag", "Ag", "Ag", "Ag", "Ag", "Ag", "Ag", "Ag", "Ag"], "cell": [[8.2096, 0.0, 0.0], [0.0, 9.178612, 0.0], [-2.086607, -0.99435, 21.018016]], "positions": [[4.089024, 8.256293, 16.627989], [6.142003, 0.903099, 17.234686], [4.088238, 2.681106, 18.264628], [4.086568, -0.025591, 19.234458], [6.138613, 1.785437, 20.091038], [6.138216, -0.969937, 21.029287], [2.067226, 1.858345, 0.949521], [4.119271, 3.669373, 1.806101], [4.117601, 0.962676, 2.775931], [2.063837, 2.740683, 3.805873], [2.064415, -0.023205, 4.41257], [4.09485, 1.889257, 15.314004], [6.152598, 3.696164, 14.006377], [2.047159, 0.931087, 13.394127], [4.10083, 2.707846, 12.372194], [4.102263, 0.012988, 11.399989], [2.05052, 1.821891, 10.520279], [4.103576, 3.630794, 9.64057], [4.10501, 0.935936, 8.668365], [6.158681, 2.712695, 7.646432], [2.053241, -0.052382, 7.034182], [4.11099, 1.754525, 5.726555], [6.141424, 3.666987, 16.627989], [-0.015197, 5.492405, 17.234686], [6.140638, 7.270412, 18.264628], [6.138968, 4.563715, 19.234458], [-0.018587, 6.374743, 20.091038], [-0.018984, 3.619369, 21.029287], [4.119626, 6.447651, 0.949521], [6.171671, 8.258678, 1.806101], [6.170001, 5.551982, 2.775931], [4.116237, 7.329989, 3.805873], [4.116815, 4.566101, 4.41257], [6.14725, 6.478562, 15.314004], [-0.004602, 8.28547, 14.006377], [4.099559, 5.520393, 13.394127], [6.15323, 7.297152, 12.372194], [6.154663, 4.602294, 11.399989], [4.10292, 6.411197, 10.520279], [6.155976, 8.2201, 9.64057], [6.15741, 5.525242, 8.668365], [0.001481, 7.302001, 7.646432], [4.105641, 4.536924, 7.034182], [6.16339, 6.343831, 5.726555], [-0.015776, 8.256293, 16.627989], [2.037203, 0.903099, 17.234686], [-0.016562, 2.681106, 18.264628], [-0.018232, -0.025591, 19.234458], [2.033813, 1.785437, 20.091038], [2.033416, -0.969937, 21.029287], [6.172026, 1.858345, 0.949521], [0.014471, 3.669373, 1.806101], [0.012801, 0.962676, 2.775931], [6.168637, 2.740683, 3.805873], [6.169215, -0.023205, 4.41257], [-0.00995, 1.889257, 15.314004], [2.047798, 3.696164, 14.006377], [6.151959, 0.931087, 13.394127], [-0.00397, 2.707846, 12.372194], [-0.002537, 0.012988, 11.399989], [6.15532, 1.821891, 10.520279], [-0.001224, 3.630794, 9.64057], [0.00021, 0.935936, 8.668365], [2.053881, 2.712695, 7.646432], [6.158041, -0.052382, 7.034182], [0.00619, 1.754525, 5.726555], [2.036624, 3.666987, 16.627989], [4.089603, 5.492405, 17.234686], [2.035838, 7.270412, 18.264628], [2.034168, 4.563715, 19.234458], [4.086213, 6.374743, 20.091038], [4.085816, 3.619369, 21.029287], [0.014826, 6.447651, 0.949521], [2.066871, 8.258678, 1.806101], [2.065201, 5.551982, 2.775931], [0.011437, 7.329989, 3.805873], [0.012015, 4.566101, 4.41257], [2.04245, 6.478562, 15.314004], [4.100198, 8.28547, 14.006377], [-0.005241, 5.520393, 13.394127], [2.04843, 7.297152, 12.372194], [2.049863, 4.602294, 11.399989], [-0.00188, 6.411197, 10.520279], [2.051176, 8.2201, 9.64057], [2.05261, 5.525242, 8.668365], [4.106281, 7.302001, 7.646432], [0.000841, 4.536924, 7.034182], [2.05859, 6.343831, 5.726555]]}, "relaxed_by_dft_angstrom": {"symbols": ["Ag", "Ag", "Ag", "Ag", "Ag", "Ag", "Ag", "Ag", "Ag", "Ag", "Ag", "Ag", "Ag", "Ag", "Ag", "Ag", "Ag", "Ag", "Ag", "Ag", "Ag", "Ag", "Ag", "Ag", "Ag", "Ag", "Ag", "Ag", "Ag", "Ag", "Ag", "Ag", "Ag", "Ag", "Ag", "Ag", "Ag", "Ag", "Ag", "Ag", "Ag", "Ag", "Ag", "Ag", "Ag", "Ag", "Ag", "Ag", "Ag", "Ag", "Ag", "Ag", "Ag", "Ag", "Ag", "Ag", "Ag", "Ag", "Ag", "Ag", "Ag", "Ag", "Ag", "Ag", "Ag", "Ag", "Ag", "Ag", "Ag", "Ag", "Ag", "Ag", "Ag", "Ag", "Ag", "Ag", "Ag", "Ag", "Ag", "Ag", "Ag", "Ag", "Ag", "Ag", "Ag", "Ag", "Ag", "Ag"], "cell": [[8.2096, 0.0, 0.0], [0.0, 9.178612, 0.0], [-2.086607, -0.99435, 21.018016]], "positions": [[4.089024, 8.256293, 16.627989], [6.142003, 0.903099, 17.234686], [4.088238, 2.681106, 18.264628], [4.086568, -0.025591, 19.234458], [6.138613, 1.785437, 20.091038], [6.138216, -0.969937, 21.029287], [2.067226, 1.858345, 0.949521], [4.119271, 3.669373, 1.806101], [4.117601, 0.962676, 2.775931], [2.063837, 2.740683, 3.805873], [2.064415, -0.023205, 4.41257], [4.09485, 1.889257, 15.314004], [6.152598, 3.696164, 14.006377], [2.047159, 0.931087, 13.394127], [4.10083, 2.707846, 12.372194], [4.102263, 0.012988, 11.399989], [2.05052, 1.821891, 10.520279], [4.103576, 3.630794, 9.64057], [4.10501, 0.935936, 8.668365], [6.158681, 2.712695, 7.646432], [2.053241, -0.052382, 7.034182], [4.11099, 1.754525, 5.726555], [6.141424, 3.666987, 16.627989], [-0.015197, 5.492405, 17.234686], [6.140638, 7.270412, 18.264628], [6.138968, 4.563715, 19.234458], [-0.018587, 6.374743, 20.091038], [-0.018984, 3.619369, 21.029287], [4.119626, 6.447651, 0.949521], [6.171671, 8.258679, 1.806101], [6.170001, 5.551982, 2.775931], [4.116237, 7.329989, 3.805873], [4.116815, 4.566101, 4.41257], [6.14725, 6.478563, 15.314004], [-0.004602, 8.28547, 14.006377], [4.099559, 5.520393, 13.394127], [6.15323, 7.297152, 12.372194], [6.154663, 4.602294, 11.399989], [4.10292, 6.411197, 10.520279], [6.155976, 8.2201, 9.64057], [6.15741, 5.525242, 8.668365], [0.001481, 7.302001, 7.646432], [4.105641, 4.536924, 7.034182], [6.16339, 6.343831, 5.726555], [-0.015776, 8.256293, 16.627989], [2.037203, 0.903099, 17.234686], [-0.016562, 2.681106, 18.264628], [-0.018232, -0.025591, 19.234458], [2.033813, 1.785437, 20.091038], [2.033416, -0.969937, 21.029287], [6.172026, 1.858345, 0.949521], [0.014471, 3.669373, 1.806101], [0.012801, 0.962676, 2.775931], [6.168637, 2.740683, 3.805873], [6.169215, -0.023205, 4.41257], [-0.00995, 1.889257, 15.314004], [2.047798, 3.696164, 14.006377], [6.151959, 0.931087, 13.394127], [-0.00397, 2.707846, 12.372194], [-0.002537, 0.012988, 11.399989], [6.15532, 1.821891, 10.520279], [-0.001224, 3.630794, 9.64057], [0.00021, 0.935936, 8.668365], [2.053881, 2.712695, 7.646432], [6.158041, -0.052382, 7.034182], [0.00619, 1.754525, 5.726555], [2.036624, 3.666987, 16.627989], [4.089603, 5.492405, 17.234686], [2.035838, 7.270412, 18.264628], [2.034168, 4.563715, 19.234458], [4.086213, 6.374743, 20.091038], [4.085816, 3.619369, 21.029287], [0.014826, 6.447651, 0.949521], [2.066871, 8.258679, 1.806101], [2.065201, 5.551982, 2.775931], [0.011437, 7.329989, 3.805873], [0.012015, 4.566101, 4.41257], [2.04245, 6.478563, 15.314004], [4.100198, 8.28547, 14.006377], [-0.005241, 5.520393, 13.394127], [2.04843, 7.297152, 12.372194], [2.049863, 4.602294, 11.399989], [-0.00188, 6.411197, 10.520279], [2.051176, 8.2201, 9.64057], [2.05261, 5.525242, 8.668365], [4.106281, 7.302001, 7.646432], [0.000841, 4.536924, 7.034182], [2.05859, 6.343831, 5.726555]]}}, {"cell": "Σ5(210) tilt boundary with one Mo", "site": "in place of one Ag, 0.0 Å from site 6, 12 neighbours at 2.79–2.99 Å and the next at 4.06, +2.6 µB", "energy_from_the_grain_eV": -0.0, "dft_version": "0.2.0", "k_mesh": [4, 4, 2], "energy_eV": -666502.4068333559, "stress_GPa": [[1.2104, 0.0092, -0.0411], [0.0092, 1.1526, 0.0472], [-0.0411, 0.0472, -0.18]], "total_site_moment_bohr_magnetons": 2.76, "start_made_by": "relaxation in the learned potential PET-OMat", "start_angstrom": {"symbols": ["Ag", "Ag", "Ag", "Ag", "Ag", "Ag", "Ag", "Ag", "Ag", "Ag", "Ag", "Ag", "Ag", "Ag", "Ag", "Ag", "Ag", "Ag", "Ag", "Ag", "Ag", "Ag", "Ag", "Ag", "Ag", "Ag", "Ag", "Ag", "Ag", "Ag", "Ag", "Ag", "Ag", "Ag", "Ag", "Ag", "Ag", "Ag", "Ag", "Ag", "Ag", "Ag", "Ag", "Ag", "Ag", "Ag", "Ag", "Ag", "Ag", "Ag", "Ag", "Ag", "Ag", "Ag", "Ag", "Ag", "Ag", "Ag", "Ag", "Ag", "Ag", "Ag", "Ag", "Ag", "Ag", "Ag", "Ag", "Ag", "Ag", "Ag", "Ag", "Ag", "Ag", "Mo", "Ag", "Ag", "Ag", "Ag", "Ag", "Ag", "Ag", "Ag", "Ag", "Ag", "Ag", "Ag", "Ag", "Ag"], "cell": [[8.2096, 0.0, 0.0], [0.0, 9.178612, 0.0], [-2.086607, -0.99435, 21.018016]], "positions": [[4.085941, 8.246035, 16.638581], [6.14227, 0.890384, 17.244517], [4.086357, 2.667297, 18.271379], [4.085279, -0.038141, 19.243049], [6.135695, 1.775333, 20.099258], [6.142604, -0.982916, 21.04025], [2.065911, 1.846424, 0.958305], [4.119142, 3.663354, 1.814957], [4.102683, 0.948644, 2.77877], [2.063489, 2.751637, 3.817902], [2.065579, -0.017677, 4.434402], [4.09544, 1.884556, 15.326626], [6.153246, 3.704892, 14.015842], [2.047567, 0.942136, 13.400178], [4.102235, 2.718251, 12.380348], [4.10434, 0.023621, 11.407941], [2.052438, 1.834329, 10.524857], [4.103538, 3.643758, 9.643973], [4.109305, 0.948889, 8.676817], [6.158991, 2.728302, 7.659293], [2.053744, -0.031003, 7.059463], [4.11825, 1.770251, 5.730776], [6.138743, 3.656596, 16.636774], [-0.017547, 5.479913, 17.247914], [6.137802, 7.259914, 18.270984], [6.135721, 4.54979, 19.241951], [-0.019557, 6.364499, 20.098787], [-0.019845, 3.60165, 21.032702], [4.110397, 6.445046, 0.951651], [6.170976, 8.254161, 1.804244], [6.170416, 5.554644, 2.779177], [4.094143, 7.343177, 3.768382], [4.120959, 4.578403, 4.416523], [6.147181, 6.477935, 15.323562], [-0.003495, 8.295841, 14.01149], [4.102611, 5.531458, 13.40406], [6.153752, 7.308236, 12.379985], [6.155272, 4.612514, 11.409018], [4.106648, 6.421534, 10.528303], [6.157535, 8.233023, 9.64456], [6.157834, 5.536806, 8.673479], [0.001047, 7.315392, 7.655882], [4.105215, 4.554002, 7.03689], [6.163986, 6.37277, 5.71164], [-0.017427, 8.244057, 16.633942], [2.03205, 0.891377, 17.242672], [-0.018165, 2.672062, 18.273998], [-0.019556, -0.03449, 19.237878], [2.034446, 1.774416, 20.097895], [2.026125, -0.982554, 21.041815], [6.170521, 1.85013, 0.957783], [0.012484, 3.663993, 1.815538], [0.027317, 0.949044, 2.778923], [6.168864, 2.739593, 3.797644], [6.169031, -0.024569, 4.411171], [-0.010916, 1.891048, 15.321458], [2.051481, 3.706635, 14.014451], [6.154597, 0.942101, 13.397637], [-0.00153, 2.72046, 12.378654], [-0.001333, 0.025125, 11.405303], [6.156196, 1.834536, 10.528515], [0.001702, 3.644628, 9.644954], [-0.00292, 0.950205, 8.674896], [2.054285, 2.726265, 7.644561], [6.157835, -0.037279, 7.034664], [0.001262, 1.770824, 5.730285], [2.033861, 3.656702, 16.635919], [4.086503, 5.482072, 17.2431], [2.035017, 7.260419, 18.272617], [2.035151, 4.549469, 19.240619], [4.085533, 6.361304, 20.093675], [4.084083, 3.609238, 21.039216], [0.021749, 6.4444, 0.951443], [2.065519, 8.259477, 1.810285], [2.065588, 5.552854, 2.77397], [0.034725, 7.343464, 3.768211], [0.008409, 4.578862, 4.416509], [2.041118, 6.476052, 15.323576], [4.102488, 8.29822, 14.017085], [-0.005212, 5.530336, 13.40271], [2.051605, 7.304785, 12.384608], [2.052226, 4.613531, 11.405936], [-0.002089, 6.421797, 10.530021], [2.052166, 8.228237, 9.658142], [2.0529, 5.538053, 8.671961], [4.10682, 7.315496, 7.656212], [0.000864, 4.553459, 7.036666], [2.059025, 6.359795, 5.737289]]}, "relaxed_by_dft_angstrom": {"symbols": ["Ag", "Ag", "Ag", "Ag", "Ag", "Ag", "Ag", "Ag", "Ag", "Ag", "Ag", "Ag", "Ag", "Ag", "Ag", "Ag", "Ag", "Ag", "Ag", "Ag", "Ag", "Ag", "Ag", "Ag", "Ag", "Ag", "Ag", "Ag", "Ag", "Ag", "Ag", "Ag", "Ag", "Ag", "Ag", "Ag", "Ag", "Ag", "Ag", "Ag", "Ag", "Ag", "Ag", "Ag", "Ag", "Ag", "Ag", "Ag", "Ag", "Ag", "Ag", "Ag", "Ag", "Ag", "Ag", "Ag", "Ag", "Ag", "Ag", "Ag", "Ag", "Ag", "Ag", "Ag", "Ag", "Ag", "Ag", "Ag", "Ag", "Ag", "Ag", "Ag", "Ag", "Mo", "Ag", "Ag", "Ag", "Ag", "Ag", "Ag", "Ag", "Ag", "Ag", "Ag", "Ag", "Ag", "Ag", "Ag"], "cell": [[8.2096, 0.0, 0.0], [0.0, 9.178612, 0.0], [-2.086607, -0.99435, 21.018016]], "positions": [[4.088238, 8.235728, 16.627561], [6.142969, 0.881524, 17.224484], [4.085881, 2.664005, 18.259488], [4.085564, -0.032476, 19.229016], [6.137566, 1.777508, 20.089485], [6.132285, -0.974006, 21.02883], [2.066439, 1.867204, 0.952102], [4.126514, 3.665879, 1.813747], [4.11586, 0.96647, 2.792548], [2.065322, 2.752586, 3.826391], [2.064047, -0.001083, 4.459201], [4.094013, 1.873376, 15.318924], [6.155166, 3.699948, 14.01651], [2.048593, 0.936619, 13.406302], [4.102092, 2.717989, 12.381734], [4.10397, 0.024952, 11.408872], [2.051333, 1.833046, 10.527025], [4.101415, 3.643581, 9.649277], [4.109646, 0.951971, 8.681998], [6.158182, 2.734808, 7.655279], [2.053276, -0.030469, 7.071418], [4.118761, 1.783187, 5.74323], [6.14151, 3.643279, 16.62901], [-0.017027, 5.470686, 17.214191], [6.136203, 7.25607, 18.260473], [6.136021, 4.55147, 19.231279], [-0.018824, 6.36784, 20.076449], [-0.020504, 3.618218, 21.029111], [4.125066, 6.436767, 0.945889], [6.170508, 8.257601, 1.809946], [6.170407, 5.558592, 2.786947], [4.102981, 7.343556, 3.804932], [4.117857, 4.580882, 4.424042], [6.146442, 6.464914, 15.317634], [-0.002288, 8.292179, 14.013784], [4.102678, 5.524092, 13.411886], [6.154787, 7.305196, 12.382773], [6.155182, 4.611806, 11.407427], [4.105189, 6.421024, 10.533785], [6.156954, 8.231501, 9.652696], [6.15777, 5.536239, 8.678732], [-0.001472, 7.321892, 7.65373], [4.106973, 4.5578, 7.039706], [6.163473, 6.371555, 5.73132], [-0.019144, 8.237018, 16.628018], [2.032116, 0.880413, 17.220467], [-0.017201, 2.667604, 18.267045], [-0.01825, -0.036513, 19.234789], [2.032956, 1.777379, 20.087098], [2.037334, -0.974026, 21.028412], [6.170316, 1.851804, 0.954975], [0.004997, 3.665913, 1.814759], [0.014763, 0.967022, 2.791458], [6.168837, 2.753897, 3.824969], [6.17075, -0.021941, 4.423336], [-0.010944, 1.877155, 15.314473], [2.049378, 3.703129, 14.012691], [6.154314, 0.935312, 13.404192], [-0.001852, 2.719649, 12.378138], [-0.002653, 0.024791, 11.406954], [6.15679, 1.834843, 10.530102], [0.002844, 3.644262, 9.648021], [-0.004249, 0.951739, 8.68085], [2.053789, 2.733674, 7.639654], [6.157352, -0.030983, 7.041494], [-0.000408, 1.782749, 5.74298], [2.03255, 3.643746, 16.625656], [4.087872, 5.468818, 17.221697], [2.036796, 7.256472, 18.257577], [2.035434, 4.55115, 19.230025], [4.084551, 6.364678, 20.084584], [4.084637, 3.603204, 21.026741], [0.007065, 6.43684, 0.945148], [2.065779, 8.262946, 1.818118], [2.065197, 5.531515, 2.776516], [0.026501, 7.34312, 3.804316], [0.012145, 4.580532, 4.424721], [2.042485, 6.463627, 15.316994], [4.101874, 8.292798, 14.014858], [-0.004897, 5.524507, 13.410718], [2.050223, 7.302969, 12.385901], [2.05101, 4.615826, 11.403244], [-0.002526, 6.42209, 10.531551], [2.052502, 8.22739, 9.665913], [2.052794, 5.542269, 8.672837], [4.108669, 7.321325, 7.65598], [-0.000247, 4.558527, 7.039485], [2.058967, 6.366543, 5.74323]]}}, {"cell": "Σ5(210) tilt boundary with one Mo", "site": "in place of one Ag, 0.1 Å from site 2, 11 neighbours at 2.85–3.04 Å and the next at 3.74, +2.9 µB", "energy_from_the_grain_eV": 0.005, "dft_version": "0.2.0", "k_mesh": [4, 4, 2], "energy_eV": -666502.4019271381, "stress_GPa": [[1.1893, 0.0093, -0.0437], [0.0093, 1.0977, -0.0604], [-0.0437, -0.0604, -0.1175]], "total_site_moment_bohr_magnetons": 3.08, "start_made_by": "relaxation in the learned potential PET-OMat", "start_angstrom": {"symbols": ["Ag", "Ag", "Ag", "Ag", "Ag", "Ag", "Ag", "Ag", "Ag", "Ag", "Ag", "Ag", "Ag", "Ag", "Ag", "Ag", "Ag", "Ag", "Ag", "Ag", "Ag", "Ag", "Ag", "Ag", "Ag", "Ag", "Ag", "Ag", "Ag", "Ag", "Ag", "Ag", "Ag", "Ag", "Ag", "Ag", "Ag", "Ag", "Ag", "Ag", "Ag", "Ag", "Ag", "Ag", "Ag", "Ag", "Ag", "Ag", "Ag", "Ag", "Ag", "Ag", "Ag", "Ag", "Ag", "Ag", "Ag", "Mo", "Ag", "Ag", "Ag", "Ag", "Ag", "Ag", "Ag", "Ag", "Ag", "Ag", "Ag", "Ag", "Ag", "Ag", "Ag", "Ag", "Ag", "Ag", "Ag", "Ag", "Ag", "Ag", "Ag", "Ag", "Ag", "Ag", "Ag", "Ag", "Ag", "Ag"], "cell": [[8.2096, 0.0, 0.0], [0.0, 9.178612, 0.0], [-2.086607, -0.99435, 21.018016]], "positions": [[4.079108, 8.252597, 16.636834], [6.14197, 0.896878, 17.203849], [4.090339, 2.675184, 18.262974], [4.08965, -0.02546, 19.240248], [6.138497, 1.783509, 20.086564], [6.137851, -0.969722, 21.038926], [2.065508, 1.860256, 0.955562], [4.118959, 3.670003, 1.80974], [4.117094, 0.964086, 2.785521], [2.063294, 2.739882, 3.813752], [2.063981, -0.024851, 4.422515], [4.141985, 1.859135, 15.27719], [6.153533, 3.674679, 14.011422], [2.048151, 0.935348, 13.401961], [4.094249, 2.717775, 12.375728], [4.095432, 0.018881, 11.410987], [2.050618, 1.836042, 10.521344], [4.103447, 3.646377, 9.64628], [4.102068, 0.947058, 8.67693], [6.157643, 2.724699, 7.672099], [2.052121, -0.041055, 7.043756], [4.11434, 1.760631, 5.736115], [6.14046, 3.673833, 16.631196], [-0.015448, 5.490261, 17.24735], [6.140622, 7.273504, 18.271102], [6.13969, 4.561086, 19.237083], [-0.018258, 6.377357, 20.097512], [-0.018437, 3.618391, 21.030474], [4.119153, 6.447493, 0.95282], [6.171499, 8.258745, 1.81361], [6.170739, 5.549864, 2.779555], [4.116816, 7.328898, 3.809302], [4.116154, 4.565651, 4.419273], [6.146914, 6.491419, 15.327833], [-0.006518, 8.294072, 14.022022], [4.104324, 5.521161, 13.411563], [6.154326, 7.306489, 12.38923], [6.154945, 4.616969, 11.413611], [4.103037, 6.420503, 10.531956], [6.156016, 8.233279, 9.653102], [6.156514, 5.536835, 8.684877], [-0.003059, 7.314835, 7.660699], [4.107717, 4.550073, 7.041626], [6.16274, 6.347651, 5.735654], [-0.006304, 8.252645, 16.637225], [2.036802, 0.905962, 17.229067], [-0.018911, 2.675038, 18.263734], [-0.02069, -0.025582, 19.241177], [2.034414, 1.782994, 20.092388], [2.033446, -0.967782, 21.041019], [6.172466, 1.859055, 0.956205], [0.014181, 3.670939, 1.808682], [0.013283, 0.963913, 2.784549], [6.169137, 2.740277, 3.812444], [6.169534, -0.024454, 4.421277], [-0.05358, 1.858805, 15.279057], [2.049595, 3.70224, 14.01415], [6.152225, 0.91554, 13.327364], [0.003907, 2.717356, 12.377263], [0.004355, 0.019832, 11.411686], [6.155249, 1.831306, 10.538998], [-0.000965, 3.646301, 9.647476], [0.001653, 0.947476, 8.676332], [2.053044, 2.725526, 7.651937], [6.156985, -0.039019, 7.045248], [0.00304, 1.761809, 5.735883], [2.035359, 3.65362, 16.633294], [4.087621, 5.490533, 17.248372], [2.035803, 7.273176, 18.275851], [2.034041, 4.563187, 19.236836], [4.086909, 6.376327, 20.096899], [4.084856, 3.618131, 21.029304], [0.014832, 6.446325, 0.95042], [2.06601, 8.259389, 1.814791], [2.065533, 5.551323, 2.781445], [0.01095, 7.328577, 3.807247], [0.013105, 4.566214, 4.419195], [2.043352, 6.466881, 15.323806], [4.103854, 8.292932, 14.021987], [-0.008515, 5.521327, 13.413596], [2.049015, 7.292566, 12.387198], [2.049845, 4.6126, 11.406215], [-0.001377, 6.420974, 10.532493], [2.050439, 8.230513, 9.648442], [2.051508, 5.539255, 8.674572], [4.108358, 7.315595, 7.661384], [-0.004066, 4.549046, 7.041558], [2.058149, 6.35233, 5.740035]]}, "relaxed_by_dft_angstrom": {"symbols": ["Ag", "Ag", "Ag", "Ag", "Ag", "Ag", "Ag", "Ag", "Ag", "Ag", "Ag", "Ag", "Ag", "Ag", "Ag", "Ag", "Ag", "Ag", "Ag", "Ag", "Ag", "Ag", "Ag", "Ag", "Ag", "Ag", "Ag", "Ag", "Ag", "Ag", "Ag", "Ag", "Ag", "Ag", "Ag", "Ag", "Ag", "Ag", "Ag", "Ag", "Ag", "Ag", "Ag", "Ag", "Ag", "Ag", "Ag", "Ag", "Ag", "Ag", "Ag", "Ag", "Ag", "Ag", "Ag", "Ag", "Ag", "Mo", "Ag", "Ag", "Ag", "Ag", "Ag", "Ag", "Ag", "Ag", "Ag", "Ag", "Ag", "Ag", "Ag", "Ag", "Ag", "Ag", "Ag", "Ag", "Ag", "Ag", "Ag", "Ag", "Ag", "Ag", "Ag", "Ag", "Ag", "Ag", "Ag", "Ag"], "cell": [[8.2096, 0.0, 0.0], [0.0, 9.178612, 0.0], [-2.086607, -0.99435, 21.018016]], "positions": [[4.087193, 8.257062, 16.633573], [6.141709, 0.899546, 17.181177], [4.092905, 2.674374, 18.272611], [4.090914, -0.029712, 19.243417], [6.138981, 1.779762, 20.087865], [6.138521, -0.969854, 21.038653], [2.066115, 1.86007, 0.961749], [4.118712, 3.673582, 1.810996], [4.118282, 0.970907, 2.787519], [2.065185, 2.754275, 3.821158], [2.06538, -0.012884, 4.420886], [4.068911, 1.883113, 15.321907], [6.153649, 3.701155, 14.016045], [2.048591, 0.93787, 13.389055], [4.096148, 2.716638, 12.376414], [4.097663, 0.010677, 11.41239], [2.049783, 1.827032, 10.515505], [4.10826, 3.636301, 9.641167], [4.105321, 0.943526, 8.674159], [6.157097, 2.727543, 7.657519], [2.051239, -0.026939, 7.035001], [4.114611, 1.783617, 5.731835], [6.140868, 3.665194, 16.628641], [-0.022747, 5.487354, 17.243448], [6.140114, 7.274271, 18.269778], [6.139228, 4.560198, 19.238791], [-0.018381, 6.375081, 20.096702], [-0.020736, 3.619265, 21.037092], [4.119234, 6.450505, 0.9597], [6.171702, 8.264061, 1.813892], [6.170863, 5.559639, 2.781428], [4.118232, 7.343904, 3.817822], [4.11785, 4.578212, 4.418214], [6.147456, 6.488194, 15.316517], [0.056277, 8.251143, 14.024253], [4.097759, 5.507008, 13.39834], [6.153639, 7.289776, 12.39698], [6.153983, 4.604343, 11.399616], [4.108106, 6.41415, 10.513576], [6.15559, 8.227157, 9.650365], [6.156566, 5.538037, 8.667863], [-0.000908, 7.321622, 7.636642], [4.106531, 4.554163, 7.033426], [6.163679, 6.365462, 5.726337], [-0.014815, 8.256131, 16.634197], [2.036018, 0.896811, 17.257142], [-0.021839, 2.674319, 18.273319], [-0.021525, -0.029631, 19.244121], [2.034264, 1.780871, 20.09961], [2.033473, -0.970589, 21.038624], [6.172921, 1.859511, 0.960354], [0.014833, 3.6734, 1.808983], [0.013415, 0.971039, 2.786534], [6.169222, 2.75437, 3.817836], [6.170191, -0.011338, 4.422547], [0.015921, 1.884332, 15.320503], [2.048525, 3.699626, 14.022008], [6.151248, 0.890108, 13.444552], [0.001447, 2.716009, 12.376936], [-8e-05, 0.010821, 11.412103], [6.155291, 1.814794, 10.550598], [-0.00642, 3.637156, 9.641329], [-0.002462, 0.944446, 8.673484], [2.052868, 2.732767, 7.64666], [6.156921, -0.033592, 7.038678], [0.004465, 1.782703, 5.730701], [2.03658, 3.662343, 16.646001], [4.095831, 5.488035, 17.243518], [2.035568, 7.265236, 18.268475], [2.034355, 4.56071, 19.250319], [4.086758, 6.375313, 20.097213], [4.087757, 3.61878, 21.03591], [0.015109, 6.449766, 0.955006], [2.066441, 8.263587, 1.814015], [2.065403, 5.560869, 2.784905], [0.011689, 7.343335, 3.816141], [0.012939, 4.577929, 4.417106], [2.041819, 6.428408, 15.336134], [4.040841, 8.249164, 14.023589], [-0.001208, 5.508306, 13.397083], [2.04864, 7.276695, 12.341005], [2.049242, 4.59869, 11.392367], [-0.007463, 6.41409, 10.513586], [2.050702, 8.226603, 9.634176], [2.051415, 5.537401, 8.665355], [4.105699, 7.322137, 7.635272], [-0.00317, 4.552964, 7.032083], [2.059328, 6.370472, 5.729742]]}}, {"cell": "Σ5(210) tilt boundary with one Mo", "site": "in place of one Ag, 0.0 Å from site 4, 12 neighbours at 2.83–3.02 Å and the next at 3.93, +2.7 µB", "energy_from_the_grain_eV": 0.027, "dft_version": "0.2.0", "k_mesh": [4, 4, 2], "energy_eV": -666502.379678535, "stress_GPa": [[1.1948, 0.0103, -0.0463], [0.0103, 1.1254, -0.0129], [-0.0463, -0.0129, -0.1851]], "total_site_moment_bohr_magnetons": 2.93, "start_made_by": "relaxation in the learned potential PET-OMat", "start_angstrom": {"symbols": ["Ag", "Ag", "Ag", "Ag", "Ag", "Ag", "Ag", "Ag", "Mo", "Ag", "Ag", "Ag", "Ag", "Ag", "Ag", "Ag", "Ag", "Ag", "Ag", "Ag", "Ag", "Ag", "Ag", "Ag", "Ag", "Ag", "Ag", "Ag", "Ag", "Ag", "Ag", "Ag", "Ag", "Ag", "Ag", "Ag", "Ag", "Ag", "Ag", "Ag", "Ag", "Ag", "Ag", "Ag", "Ag", "Ag", "Ag", "Ag", "Ag", "Ag", "Ag", "Ag", "Ag", "Ag", "Ag", "Ag", "Ag", "Ag", "Ag", "Ag", "Ag", "Ag", "Ag", "Ag", "Ag", "Ag", "Ag", "Ag", "Ag", "Ag", "Ag", "Ag", "Ag", "Ag", "Ag", "Ag", "Ag", "Ag", "Ag", "Ag", "Ag", "Ag", "Ag", "Ag", "Ag", "Ag", "Ag", "Ag"], "cell": [[8.2096, 0.0, 0.0], [0.0, 9.178612, 0.0], [-2.086607, -0.99435, 21.018016]], "positions": [[4.084114, 8.25025, 16.639154], [6.13966, 0.897608, 17.237857], [4.086602, 2.674759, 18.269946], [4.087799, -0.032546, 19.242544], [6.13716, 1.775782, 20.099479], [6.136808, -0.98282, 21.035278], [2.069001, 1.846753, 0.962046], [4.118796, 3.650183, 1.820381], [4.116746, 0.931484, 2.780507], [2.082977, 2.729097, 3.788082], [2.05058, -0.024661, 4.422965], [4.093884, 1.891577, 15.320056], [6.154216, 3.707034, 14.010533], [2.048551, 0.942779, 13.400052], [4.103277, 2.719811, 12.375376], [4.103915, 0.025919, 11.410291], [2.049191, 1.836064, 10.526369], [4.104847, 3.646684, 9.643453], [4.105388, 0.955295, 8.678607], [6.147453, 2.732659, 7.652336], [2.053516, -0.030714, 7.042692], [4.111613, 1.717408, 5.680348], [6.138932, 3.664366, 16.632315], [-0.017167, 5.487198, 17.245886], [6.139305, 7.26414, 18.274563], [6.138146, 4.553776, 19.242763], [-0.019474, 6.363155, 20.099848], [-0.017023, 3.608765, 21.037752], [4.118867, 6.434749, 0.956322], [6.166236, 8.253062, 1.819791], [6.172407, 5.545772, 2.781079], [4.116693, 7.348711, 3.805392], [4.116458, 4.579519, 4.421055], [6.147019, 6.482169, 15.323843], [-0.001409, 8.296299, 14.015078], [4.102709, 5.532672, 13.399542], [6.155568, 7.310957, 12.378879], [6.154488, 4.617506, 11.40491], [4.105168, 6.425687, 10.525056], [6.158108, 8.23699, 9.645982], [6.161777, 5.544973, 8.672192], [0.002038, 7.321307, 7.630721], [4.104989, 4.562746, 7.042689], [6.156949, 6.346775, 5.733365], [-0.015367, 8.250851, 16.637264], [2.034834, 0.899039, 17.248862], [-0.0184, 2.674986, 18.271316], [-0.021254, -0.032828, 19.242577], [2.033208, 1.776748, 20.095064], [2.032562, -0.975082, 21.046689], [6.167297, 1.845545, 0.963713], [0.0129, 3.665345, 1.807878], [0.01273, 0.957167, 2.780535], [6.149028, 2.729282, 3.788869], [6.182992, -0.023829, 4.423726], [-0.008834, 1.890952, 15.320559], [2.051347, 3.706594, 14.011069], [6.154064, 0.94204, 13.400188], [-0.002057, 2.720568, 12.377527], [-0.000805, 0.025736, 11.404686], [6.159577, 1.835965, 10.526208], [0.000568, 3.648934, 9.648282], [0.000945, 0.957527, 8.668453], [2.065747, 2.732337, 7.652819], [6.157847, -0.031325, 7.043799], [0.00722, 1.79229, 5.732114], [2.033567, 3.663526, 16.632573], [4.086224, 5.487295, 17.246814], [2.033748, 7.264734, 18.277749], [2.032766, 4.554297, 19.242207], [4.085581, 6.362712, 20.099836], [4.081047, 3.60826, 21.036081], [0.013532, 6.436852, 0.95521], [2.069738, 8.253065, 1.818064], [2.062746, 5.547025, 2.781341], [0.011065, 7.308316, 3.81471], [0.012062, 4.545819, 4.419622], [2.04174, 6.477054, 15.32052], [4.100758, 8.295535, 14.017694], [-0.004648, 5.531776, 13.396849], [2.050132, 7.309838, 12.376721], [2.053322, 4.617318, 11.405469], [-0.000427, 6.427465, 10.521416], [2.051546, 8.236891, 9.645111], [2.048919, 5.545712, 8.672725], [4.105746, 7.324082, 7.656203], [0.001028, 4.547209, 7.040428], [2.065017, 6.34597, 5.732933]]}, "relaxed_by_dft_angstrom": {"symbols": ["Ag", "Ag", "Ag", "Ag", "Ag", "Ag", "Ag", "Ag", "Mo", "Ag", "Ag", "Ag", "Ag", "Ag", "Ag", "Ag", "Ag", "Ag", "Ag", "Ag", "Ag", "Ag", "Ag", "Ag", "Ag", "Ag", "Ag", "Ag", "Ag", "Ag", "Ag", "Ag", "Ag", "Ag", "Ag", "Ag", "Ag", "Ag", "Ag", "Ag", "Ag", "Ag", "Ag", "Ag", "Ag", "Ag", "Ag", "Ag", "Ag", "Ag", "Ag", "Ag", "Ag", "Ag", "Ag", "Ag", "Ag", "Ag", "Ag", "Ag", "Ag", "Ag", "Ag", "Ag", "Ag", "Ag", "Ag", "Ag", "Ag", "Ag", "Ag", "Ag", "Ag", "Ag", "Ag", "Ag", "Ag", "Ag", "Ag", "Ag", "Ag", "Ag", "Ag", "Ag", "Ag", "Ag", "Ag", "Ag"], "cell": [[8.2096, 0.0, 0.0], [0.0, 9.178612, 0.0], [-2.086607, -0.99435, 21.018016]], "positions": [[4.083896, 8.237719, 16.631445], [6.140838, 0.881704, 17.221243], [4.085481, 2.668621, 18.261482], [4.088626, -0.03179, 19.233598], [6.137898, 1.784578, 20.085608], [6.136946, -0.977295, 21.024331], [2.062658, 1.859546, 0.949704], [4.118045, 3.674143, 1.804584], [4.116389, 0.953074, 2.809895], [2.045656, 2.736535, 3.820726], [2.027563, -0.043295, 4.442299], [4.0932, 1.878202, 15.318085], [6.156182, 3.703862, 14.014344], [2.049676, 0.933786, 13.412151], [4.102936, 2.71972, 12.38127], [4.102361, 0.026394, 11.415392], [2.051948, 1.837697, 10.535183], [4.104358, 3.650492, 9.647906], [4.105254, 0.957623, 8.689168], [6.150962, 2.742611, 7.659377], [2.056217, -0.01972, 7.053731], [4.111327, 1.744309, 5.722699], [6.140018, 3.647024, 16.628776], [-0.016351, 5.473181, 17.220838], [6.13956, 7.256441, 18.260198], [6.138331, 4.557445, 19.232838], [-0.019329, 6.369098, 20.086879], [-0.018172, 3.617586, 21.028338], [4.117752, 6.453867, 0.952978], [6.173132, 8.255425, 1.81188], [6.165176, 5.545521, 2.780886], [4.116499, 7.326581, 3.83007], [4.117027, 4.538461, 4.420586], [6.147665, 6.465498, 15.318485], [-0.003698, 8.289983, 14.015983], [4.101239, 5.523603, 13.407334], [6.15445, 7.307171, 12.379831], [6.154873, 4.617078, 11.403143], [4.103758, 6.426601, 10.527156], [6.15669, 8.238182, 9.655287], [6.160179, 5.551828, 8.67199], [0.001482, 7.332538, 7.626623], [4.105896, 4.569406, 7.038718], [6.157415, 6.354286, 5.73438], [-0.013394, 8.238321, 16.629653], [2.035247, 0.886704, 17.231368], [-0.016669, 2.669532, 18.262942], [-0.021986, -0.031809, 19.233917], [2.033343, 1.780899, 20.087569], [2.032823, -0.969374, 21.030638], [6.174029, 1.85989, 0.949498], [0.012836, 3.672497, 1.80978], [0.012348, 0.958829, 2.772382], [6.187339, 2.736754, 3.821916], [6.204481, -0.042017, 4.44208], [-0.009096, 1.877596, 15.317128], [2.048098, 3.699983, 14.013984], [6.153018, 0.935812, 13.409164], [-0.002636, 2.716933, 12.381866], [-0.000741, 0.02509, 11.409377], [6.155795, 1.838075, 10.534685], [0.000418, 3.650687, 9.653185], [0.001068, 0.958025, 8.683194], [2.060905, 2.743204, 7.658067], [6.156228, -0.019752, 7.053567], [0.006855, 1.792218, 5.749605], [2.035069, 3.650127, 16.628326], [4.087952, 5.473394, 17.220898], [2.034212, 7.257849, 18.26304], [2.033953, 4.559118, 19.235665], [4.085696, 6.369226, 20.087376], [4.082906, 3.617347, 21.026208], [0.013336, 6.4381, 0.948029], [2.062099, 8.255108, 1.811593], [2.068979, 5.546119, 2.782271], [0.011211, 7.309111, 3.802059], [0.012155, 4.572794, 4.427871], [2.039941, 6.461499, 15.316158], [4.103322, 8.287638, 14.018489], [-0.003422, 5.525145, 13.398648], [2.050439, 7.306633, 12.380094], [2.051602, 4.616792, 11.405237], [-0.000702, 6.429476, 10.520687], [2.053035, 8.23658, 9.654157], [2.051049, 5.550185, 8.673273], [4.106294, 7.333188, 7.648556], [0.00088, 4.556936, 7.04247], [2.065913, 6.355511, 5.73576]]}}, {"cell": "Σ5(210) tilt boundary with one Mo", "site": "interstitial, 11 neighbours at 2.66–3.25 Å and the next at 4.10, +2.4 µB", "energy_from_the_grain_eV": 0.56, "dft_version": "0.2.0", "k_mesh": [4, 4, 2], "energy_eV": -674105.7135456181, "stress_GPa": [[0.1, 0.0135, -0.0338], [0.0135, -0.0815, 0.0049], [-0.0338, 0.0049, -1.3832]], "total_site_moment_bohr_magnetons": 2.64, "start_made_by": "relaxation in the learned potential PET-OMat", "start_angstrom": {"symbols": ["Ag", "Ag", "Ag", "Ag", "Ag", "Ag", "Ag", "Ag", "Ag", "Ag", "Ag", "Ag", "Ag", "Ag", "Ag", "Ag", "Ag", "Ag", "Ag", "Ag", "Ag", "Ag", "Ag", "Ag", "Ag", "Ag", "Ag", "Ag", "Ag", "Ag", "Ag", "Ag", "Ag", "Ag", "Ag", "Ag", "Ag", "Ag", "Ag", "Ag", "Ag", "Ag", "Ag", "Ag", "Ag", "Ag", "Ag", "Ag", "Ag", "Ag", "Ag", "Ag", "Ag", "Ag", "Ag", "Ag", "Ag", "Ag", "Ag", "Ag", "Ag", "Ag", "Ag", "Ag", "Ag", "Ag", "Ag", "Ag", "Ag", "Ag", "Ag", "Ag", "Ag", "Ag", "Ag", "Ag", "Ag", "Ag", "Ag", "Ag", "Ag", "Ag", "Ag", "Ag", "Ag", "Ag", "Ag", "Ag", "Mo"], "cell": [[8.2096, 0.0, 0.0], [0.0, 9.178612, 0.0], [-2.086607, -0.99435, 21.018016]], "positions": [[4.30063, 8.210848, 16.664566], [6.143503, 0.967639, 17.354831], [4.110664, 2.718162, 18.351813], [4.115677, -0.033049, 19.293222], [6.142046, 1.796057, 20.166078], [6.143504, -0.960303, 21.08882], [2.070508, 1.882007, 0.997045], [4.121476, 3.706096, 1.875588], [4.116399, 0.991954, 2.78758], [2.070255, 2.779923, 3.847603], [2.068498, 0.010742, 4.422646], [4.063932, 1.780421, 15.317418], [6.155058, 3.692672, 14.016603], [2.051059, 0.982373, 13.011051], [4.123421, 2.747602, 12.302208], [4.137244, 0.00529, 11.345757], [2.05183, 1.869073, 10.368257], [4.106031, 3.65175, 9.609239], [4.112185, 0.950707, 8.625222], [6.160341, 2.729875, 7.609876], [2.052951, -0.048644, 7.039407], [4.119284, 1.766951, 5.716571], [6.14309, 3.654405, 16.635795], [-0.011836, 5.456083, 17.288342], [6.145644, 7.211854, 18.414445], [6.143561, 4.548821, 19.278563], [0.029481, 6.373817, 20.121757], [-0.015387, 3.651, 21.086022], [4.12205, 6.464845, 0.984947], [6.164883, 8.28262, 1.810319], [6.174981, 5.594787, 2.808207], [4.118712, 7.371719, 3.829156], [4.120312, 4.618377, 4.44054], [6.148174, 6.334164, 15.328836], [-0.244815, 8.24209, 13.973225], [4.094695, 5.48805, 13.363235], [6.151635, 7.222917, 12.221304], [6.156808, 4.577364, 11.374234], [4.06101, 6.405077, 10.499895], [6.156716, 8.218738, 9.58371], [6.159926, 5.537092, 8.668498], [0.002599, 7.318806, 7.647544], [4.115989, 4.56183, 7.039015], [6.169179, 6.375527, 5.735332], [-0.219711, 8.214681, 16.662299], [2.038622, 0.94898, 17.59745], [-0.033329, 2.718759, 18.350159], [-0.040043, -0.032408, 19.291578], [2.037767, 1.834721, 20.230093], [2.035566, -0.95467, 21.027784], [6.175097, 1.880604, 0.999134], [0.017936, 3.700724, 1.840892], [0.021893, 0.998967, 2.798582], [6.169267, 2.782326, 3.837922], [6.172625, 0.013562, 4.394721], [0.023394, 1.78208, 15.317482], [2.049481, 3.58232, 14.000147], [6.154847, 1.014502, 13.277106], [-0.02143, 2.748112, 12.299798], [-0.034985, 0.004842, 11.346633], [6.157226, 1.831585, 10.447331], [-0.000915, 3.653252, 9.602458], [-0.006179, 0.949438, 8.626204], [2.053412, 2.737952, 7.565396], [6.157652, -0.04152, 7.002735], [0.001562, 1.765605, 5.716965], [2.039154, 3.561889, 16.648173], [4.09137, 5.45458, 17.290142], [2.039065, 7.302311, 18.142452], [2.037703, 4.576564, 19.241072], [4.046387, 6.373009, 20.117596], [4.0893, 3.651805, 21.087071], [0.01894, 6.474976, 0.975603], [2.07973, 8.284956, 1.823068], [2.067827, 5.59236, 2.807133], [0.016127, 7.370886, 3.818652], [0.016094, 4.606797, 4.421114], [2.04528, 6.119568, 15.33102], [4.338429, 8.24682, 13.976062], [0.002614, 5.487382, 13.36325], [2.050023, 7.33549, 12.510552], [2.050589, 4.617307, 11.410848], [0.041482, 6.406007, 10.50317], [2.051967, 8.227259, 9.656686], [2.050671, 5.532636, 8.64831], [4.10549, 7.31801, 7.643569], [-0.00933, 4.56352, 7.025087], [2.056795, 6.37251, 5.735082], [2.043161, -0.33151, 15.29378]]}, "relaxed_by_dft_angstrom": {"symbols": ["Ag", "Ag", "Ag", "Ag", "Ag", "Ag", "Ag", "Ag", "Ag", "Ag", "Ag", "Ag", "Ag", "Ag", "Ag", "Ag", "Ag", "Ag", "Ag", "Ag", "Ag", "Ag", "Ag", "Ag", "Ag", "Ag", "Ag", "Ag", "Ag", "Ag", "Ag", "Ag", "Ag", "Ag", "Ag", "Ag", "Ag", "Ag", "Ag", "Ag", "Ag", "Ag", "Ag", "Ag", "Ag", "Ag", "Ag", "Ag", "Ag", "Ag", "Ag", "Ag", "Ag", "Ag", "Ag", "Ag", "Ag", "Ag", "Ag", "Ag", "Ag", "Ag", "Ag", "Ag", "Ag", "Ag", "Ag", "Ag", "Ag", "Ag", "Ag", "Ag", "Ag", "Ag", "Ag", "Ag", "Ag", "Ag", "Ag", "Ag", "Ag", "Ag", "Ag", "Ag", "Ag", "Ag", "Ag", "Ag", "Mo"], "cell": [[8.2096, 0.0, 0.0], [0.0, 9.178612, 0.0], [-2.086607, -0.99435, 21.018016]], "positions": [[4.334136, 8.206656, 16.672572], [6.143787, 0.9805, 17.362373], [4.110354, 2.716798, 18.358162], [4.12459, -0.038428, 19.302346], [6.140704, 1.792284, 20.178185], [6.14335, -0.96192, 21.105386], [2.069878, 1.884482, 1.011175], [4.122514, 3.706916, 1.881704], [4.116017, 0.997703, 2.79316], [2.070863, 2.793237, 3.865046], [2.069359, 0.021058, 4.426613], [4.117409, 1.808621, 15.313949], [6.154691, 3.696711, 14.014632], [2.053124, 0.974988, 12.973964], [4.12408, 2.748635, 12.290364], [4.147062, -0.000332, 11.338793], [2.050891, 1.864621, 10.347906], [4.100878, 3.650074, 9.598319], [4.112914, 0.95447, 8.614058], [6.159964, 2.740107, 7.59288], [2.053449, -0.043715, 7.035123], [4.122257, 1.780941, 5.713029], [6.144534, 3.66195, 16.638022], [-0.004486, 5.448725, 17.285869], [6.145426, 7.194836, 18.436422], [6.143103, 4.539046, 19.292088], [0.033722, 6.369241, 20.125476], [-0.01376, 3.647932, 21.097493], [4.121968, 6.46277, 0.991683], [6.160701, 8.282526, 1.814906], [6.175567, 5.600944, 2.814491], [4.118731, 7.384534, 3.837817], [4.120083, 4.630219, 4.441932], [6.148417, 6.306996, 15.331971], [-0.285146, 8.23128, 13.973645], [4.088221, 5.478102, 13.36412], [6.152747, 7.202999, 12.198894], [6.156047, 4.565536, 11.358892], [4.057433, 6.401216, 10.492438], [6.156642, 8.215818, 9.572981], [6.159144, 5.540083, 8.661811], [0.003886, 7.326853, 7.632575], [4.116073, 4.571959, 7.031397], [6.169876, 6.396315, 5.732948], [-0.250975, 8.210485, 16.672578], [2.036114, 0.939197, 17.627708], [-0.034927, 2.718087, 18.360159], [-0.04989, -0.037008, 19.302206], [2.037494, 1.829506, 20.242594], [2.035024, -0.955433, 21.031204], [6.175154, 1.882254, 1.011635], [0.01725, 3.702898, 1.849016], [0.022302, 1.006683, 2.808879], [6.169391, 2.795003, 3.853564], [6.172469, 0.02238, 4.397807], [-0.029394, 1.808661, 15.316602], [2.049064, 3.552673, 14.001552], [6.154448, 1.0249, 13.266472], [-0.022347, 2.747553, 12.290692], [-0.044775, -0.000419, 11.340393], [6.157988, 1.829405, 10.430317], [0.00292, 3.651377, 9.594066], [-0.007058, 0.953027, 8.613361], [2.053971, 2.74718, 7.541514], [6.157408, -0.035195, 6.996725], [0.001087, 1.782084, 5.712837], [2.039572, 3.533697, 16.646767], [4.083753, 5.44686, 17.287612], [2.038734, 7.299818, 18.144858], [2.036341, 4.567794, 19.242499], [4.041404, 6.368617, 20.121208], [4.086842, 3.649325, 21.096878], [0.018355, 6.477785, 0.982602], [2.083586, 8.285166, 1.82821], [2.066936, 5.599055, 2.813688], [0.016983, 7.384883, 3.828138], [0.016932, 4.618707, 4.426595], [2.045437, 6.06861, 15.331357], [4.379323, 8.235816, 13.973881], [0.010922, 5.477196, 13.362225], [2.049295, 7.333952, 12.508337], [2.051109, 4.611171, 11.407378], [0.044303, 6.402005, 10.494051], [2.051705, 8.228669, 9.658047], [2.051036, 5.535074, 8.640869], [4.104521, 7.326345, 7.628601], [-0.009439, 4.573878, 7.021162], [2.056639, 6.3907, 5.733631], [2.04432, -0.337029, 15.288594]]}}, {"cell": "clean Σ9(221) tilt boundary", "dft_version": "0.2.0", "k_mesh": [4, 4, 2], "energy_eV": -729973.9654584253, "stress_GPa": [[0.9094, 0.0, -0.0], [0.0, -0.1898, 0.0012], [-0.0, 0.0012, -0.1653]], "total_site_moment_bohr_magnetons": 0.0, "start_made_by": "relaxation in the learned potential PET-OMat", "start_angstrom": {"symbols": ["Ag", "Ag", "Ag", "Ag", "Ag", "Ag", "Ag", "Ag", "Ag", "Ag", "Ag", "Ag", "Ag", "Ag", "Ag", "Ag", "Ag", "Ag", "Ag", "Ag", "Ag", "Ag", "Ag", "Ag", "Ag", "Ag", "Ag", "Ag", "Ag", "Ag", "Ag", "Ag", "Ag", "Ag", "Ag", "Ag", "Ag", "Ag", "Ag", "Ag", "Ag", "Ag", "Ag", "Ag", "Ag", "Ag", "Ag", "Ag", "Ag", "Ag", "Ag", "Ag", "Ag", "Ag", "Ag", "Ag", "Ag", "Ag", "Ag", "Ag", "Ag", "Ag", "Ag", "Ag", "Ag", "Ag", "Ag", "Ag", "Ag", "Ag", "Ag", "Ag", "Ag", "Ag", "Ag", "Ag", "Ag", "Ag", "Ag", "Ag", "Ag", "Ag", "Ag", "Ag", "Ag", "Ag", "Ag", "Ag", "Ag", "Ag", "Ag", "Ag", "Ag", "Ag", "Ag", "Ag"], "cell": [[8.707596, 0.0, -0.0], [-0.0, 8.707596, -0.0], [0.0, -0.87076, 22.539511]], "positions": [[0.721107, 5.164327, 16.982692], [2.172373, 0.85327, 18.207372], [0.721107, 3.188183, 18.85959], [2.172373, 5.669962, 19.395938], [0.721107, -0.659623, 20.12996], [2.172373, 1.745143, 20.911504], [0.721107, 4.210205, 21.51801], [2.172373, 6.636723, 22.15543], [0.721107, 1.18628, 0.41057], [2.172373, 3.612797, 1.04799], [0.721107, 6.07786, 1.654497], [2.172373, 8.482626, 2.43604], [0.721107, 2.153041, 3.170062], [2.172373, 4.634819, 3.706411], [0.721107, 6.969732, 4.358628], [2.172373, 2.658675, 5.583309], [2.172373, 7.520952, 16.382705], [0.721107, 1.277627, 15.784224], [2.172373, 3.648886, 15.05628], [0.721107, 6.07953, 14.312937], [2.172373, -0.187838, 13.683051], [0.721107, 2.218915, 13.018023], [2.172373, 4.634779, 12.289835], [0.721107, 7.057175, 11.613167], [2.172373, 0.765828, 10.952833], [0.721107, 3.188224, 10.276165], [2.172373, 5.604088, 9.547977], [0.721107, 8.010841, 8.882949], [2.172373, 1.743473, 8.253064], [0.721107, 4.174116, 7.50972], [2.172373, 6.545376, 6.781776], [0.721107, 0.302051, 6.183296], [3.623639, 5.164327, 16.982692], [5.074905, 0.85327, 18.207372], [3.623639, 3.188183, 18.85959], [5.074905, 5.669962, 19.395938], [3.623639, -0.659623, 20.12996], [5.074905, 1.745143, 20.911504], [3.623639, 4.210205, 21.51801], [5.074905, 6.636723, 22.15543], [3.623639, 1.18628, 0.41057], [5.074905, 3.612797, 1.04799], [3.623639, 6.07786, 1.654497], [5.074905, 8.482626, 2.43604], [3.623639, 2.153041, 3.170062], [5.074905, 4.634819, 3.706411], [3.623639, 6.969732, 4.358628], [5.074905, 2.658675, 5.583309], [5.074905, 7.520952, 16.382705], [3.623639, 1.277627, 15.784224], [5.074905, 3.648886, 15.05628], [3.623639, 6.07953, 14.312937], [5.074905, -0.187838, 13.683051], [3.623639, 2.218915, 13.018023], [5.074905, 4.634779, 12.289835], [3.623639, 7.057175, 11.613167], [5.074905, 0.765828, 10.952833], [3.623639, 3.188224, 10.276165], [5.074905, 5.604088, 9.547977], [3.623639, 8.010841, 8.882949], [5.074905, 1.743473, 8.253064], [3.623639, 4.174116, 7.50972], [5.074905, 6.545376, 6.781776], [3.623639, 0.302051, 6.183296], [6.526171, 5.164327, 16.982692], [7.977437, 0.85327, 18.207372], [6.526171, 3.188183, 18.85959], [7.977437, 5.669962, 19.395938], [6.526171, -0.659623, 20.12996], [7.977437, 1.745143, 20.911504], [6.526171, 4.210205, 21.51801], [7.977437, 6.636723, 22.15543], [6.526171, 1.18628, 0.41057], [7.977437, 3.612797, 1.04799], [6.526171, 6.07786, 1.654497], [7.977437, 8.482626, 2.43604], [6.526171, 2.153041, 3.170062], [7.977437, 4.634819, 3.706411], [6.526171, 6.969732, 4.358628], [7.977437, 2.658675, 5.583309], [7.977437, 7.520952, 16.382705], [6.526171, 1.277627, 15.784224], [7.977437, 3.648886, 15.05628], [6.526171, 6.07953, 14.312937], [7.977437, -0.187838, 13.683051], [6.526171, 2.218915, 13.018023], [7.977437, 4.634779, 12.289835], [6.526171, 7.057175, 11.613167], [7.977437, 0.765828, 10.952833], [6.526171, 3.188224, 10.276165], [7.977437, 5.604088, 9.547977], [6.526171, 8.010841, 8.882949], [7.977437, 1.743473, 8.253064], [6.526171, 4.174116, 7.50972], [7.977437, 6.545376, 6.781776], [6.526171, 0.302051, 6.183296]]}, "relaxed_by_dft_angstrom": {"symbols": ["Ag", "Ag", "Ag", "Ag", "Ag", "Ag", "Ag", "Ag", "Ag", "Ag", "Ag", "Ag", "Ag", "Ag", "Ag", "Ag", "Ag", "Ag", "Ag", "Ag", "Ag", "Ag", "Ag", "Ag", "Ag", "Ag", "Ag", "Ag", "Ag", "Ag", "Ag", "Ag", "Ag", "Ag", "Ag", "Ag", "Ag", "Ag", "Ag", "Ag", "Ag", "Ag", "Ag", "Ag", "Ag", "Ag", "Ag", "Ag", "Ag", "Ag", "Ag", "Ag", "Ag", "Ag", "Ag", "Ag", "Ag", "Ag", "Ag", "Ag", "Ag", "Ag", "Ag", "Ag", "Ag", "Ag", "Ag", "Ag", "Ag", "Ag", "Ag", "Ag", "Ag", "Ag", "Ag", "Ag", "Ag", "Ag", "Ag", "Ag", "Ag", "Ag", "Ag", "Ag", "Ag", "Ag", "Ag", "Ag", "Ag", "Ag", "Ag", "Ag", "Ag", "Ag", "Ag", "Ag"], "cell": [[8.707596, 0.0, 0.0], [0.0, 8.707596, 0.0], [0.0, -0.87076, 22.539511]], "positions": [[0.721107, 5.164327, 16.982692], [2.172373, 0.85327, 18.207372], [0.721107, 3.188183, 18.85959], [2.172373, 5.669962, 19.395938], [0.721107, -0.659623, 20.12996], [2.172373, 1.745143, 20.911504], [0.721107, 4.210205, 21.51801], [2.172373, 6.636723, 22.15543], [0.721107, 1.18628, 0.41057], [2.172373, 3.612797, 1.04799], [0.721107, 6.07786, 1.654497], [2.172373, 8.482626, 2.43604], [0.721107, 2.153041, 3.170062], [2.172373, 4.634819, 3.706411], [0.721107, 6.969732, 4.358628], [2.172373, 2.658675, 5.583309], [2.172373, 7.520952, 16.382705], [0.721107, 1.277627, 15.784224], [2.172373, 3.648886, 15.05628], [0.721107, 6.07953, 14.312937], [2.172373, -0.187838, 13.683051], [0.721107, 2.218915, 13.018023], [2.172373, 4.634779, 12.289835], [0.721107, 7.057175, 11.613167], [2.172373, 0.765828, 10.952833], [0.721107, 3.188224, 10.276165], [2.172373, 5.604088, 9.547977], [0.721107, 8.010841, 8.882949], [2.172373, 1.743473, 8.253064], [0.721107, 4.174116, 7.50972], [2.172373, 6.545376, 6.781776], [0.721107, 0.302051, 6.183296], [3.623639, 5.164327, 16.982692], [5.074905, 0.85327, 18.207372], [3.623639, 3.188183, 18.85959], [5.074905, 5.669962, 19.395938], [3.623639, -0.659623, 20.12996], [5.074905, 1.745143, 20.911504], [3.623639, 4.210205, 21.51801], [5.074905, 6.636723, 22.15543], [3.623639, 1.18628, 0.41057], [5.074905, 3.612797, 1.04799], [3.623639, 6.07786, 1.654497], [5.074905, 8.482626, 2.43604], [3.623639, 2.153041, 3.170062], [5.074905, 4.634819, 3.706411], [3.623639, 6.969732, 4.358628], [5.074905, 2.658675, 5.583309], [5.074905, 7.520952, 16.382705], [3.623639, 1.277627, 15.784224], [5.074905, 3.648886, 15.05628], [3.623639, 6.07953, 14.312937], [5.074905, -0.187838, 13.683051], [3.623639, 2.218915, 13.018023], [5.074905, 4.634779, 12.289835], [3.623639, 7.057175, 11.613167], [5.074905, 0.765828, 10.952833], [3.623639, 3.188224, 10.276165], [5.074905, 5.604088, 9.547977], [3.623639, 8.010841, 8.882949], [5.074905, 1.743473, 8.253064], [3.623639, 4.174116, 7.50972], [5.074905, 6.545376, 6.781776], [3.623639, 0.302051, 6.183296], [6.526171, 5.164327, 16.982692], [7.977437, 0.85327, 18.207372], [6.526171, 3.188183, 18.85959], [7.977437, 5.669962, 19.395938], [6.526171, -0.659623, 20.12996], [7.977437, 1.745143, 20.911504], [6.526171, 4.210205, 21.51801], [7.977437, 6.636723, 22.15543], [6.526171, 1.18628, 0.41057], [7.977437, 3.612797, 1.04799], [6.526171, 6.07786, 1.654497], [7.977437, 8.482626, 2.43604], [6.526171, 2.153041, 3.170062], [7.977437, 4.634819, 3.706411], [6.526171, 6.969732, 4.358628], [7.977437, 2.658675, 5.583309], [7.977437, 7.520952, 16.382705], [6.526171, 1.277627, 15.784224], [7.977437, 3.648886, 15.05628], [6.526171, 6.07953, 14.312937], [7.977437, -0.187838, 13.683051], [6.526171, 2.218915, 13.018023], [7.977437, 4.634779, 12.289835], [6.526171, 7.057175, 11.613167], [7.977437, 0.765828, 10.952833], [6.526171, 3.188224, 10.276165], [7.977437, 5.604088, 9.547977], [6.526171, 8.010841, 8.882949], [7.977437, 1.743473, 8.253064], [6.526171, 4.174116, 7.50972], [7.977437, 6.545376, 6.781776], [6.526171, 0.302051, 6.183296]]}}, {"cell": "Σ9(221) tilt boundary with one Mo", "site": "in place of one Ag, 0.0 Å from site 10, with like sites only 2.90 Å apart, 12 neighbours at 2.87–2.95 Å and the next at 4.05, +2.8 µB", "energy_from_the_grain_eV": 0.024, "dft_version": "0.2.0", "k_mesh": [4, 4, 2], "energy_eV": -727335.1119165231, "stress_GPa": [[0.7518, -0.0, -0.0], [-0.0, -0.2673, -0.0304], [-0.0, -0.0304, -0.1187]], "total_site_moment_bohr_magnetons": 3.1, "start_made_by": "relaxation in the learned potential PET-OMat", "start_angstrom": {"symbols": ["Ag", "Ag", "Ag", "Ag", "Ag", "Ag", "Ag", "Ag", "Ag", "Ag", "Ag", "Ag", "Ag", "Ag", "Ag", "Ag", "Ag", "Ag", "Ag", "Ag", "Ag", "Ag", "Ag", "Ag", "Ag", "Ag", "Ag", "Ag", "Ag", "Ag", "Ag", "Ag", "Ag", "Ag", "Ag", "Ag", "Ag", "Ag", "Ag", "Ag", "Ag", "Ag", "Ag", "Ag", "Ag", "Ag", "Ag", "Ag", "Ag", "Ag", "Ag", "Ag", "Ag", "Ag", "Ag", "Ag", "Ag", "Ag", "Ag", "Ag", "Ag", "Ag", "Ag", "Ag", "Ag", "Ag", "Ag", "Ag", "Ag", "Ag", "Ag", "Ag", "Ag", "Mo", "Ag", "Ag", "Ag", "Ag", "Ag", "Ag", "Ag", "Ag", "Ag", "Ag", "Ag", "Ag", "Ag", "Ag", "Ag", "Ag", "Ag", "Ag", "Ag", "Ag", "Ag", "Ag"], "cell": [[8.707596, 0.0, 0.0], [0.0, 8.707596, 0.0], [0.0, -0.87076, 22.539511]], "positions": [[0.72165, 5.1627, 16.991271], [2.173319, 0.859143, 18.211171], [0.723224, 3.192762, 18.869258], [2.170992, 5.674375, 19.405448], [0.722449, -0.653065, 20.134404], [2.176324, 1.750189, 20.913789], [0.712609, 4.207538, 21.535354], [2.171497, 6.641579, 22.164145], [0.718723, 1.204162, 0.413672], [2.169506, 3.622513, 1.055775], [0.717802, 6.075069, 1.665569], [2.171052, 8.492252, 2.430786], [0.717014, 2.17544, 3.164434], [2.18149, 4.646526, 3.721827], [0.724016, 6.989368, 4.358884], [2.176592, 2.661483, 5.590583], [2.173953, 7.521531, 16.389287], [0.722764, 1.275563, 15.785764], [2.173591, 3.649047, 15.0617], [0.723064, 6.077796, 14.320343], [2.174178, -0.189123, 13.686232], [0.722496, 2.219256, 13.020679], [2.173644, 4.635281, 12.292948], [0.721817, 7.057063, 11.618453], [2.173003, 0.765372, 10.956164], [0.721162, 3.190055, 10.278008], [2.172031, 5.606006, 9.54971], [0.720961, 8.009225, 8.88672], [2.172083, 1.744146, 8.258405], [0.72121, 4.176214, 7.507725], [2.173534, 6.545123, 6.778909], [0.723738, 0.305573, 6.189599], [3.624583, 5.167095, 16.987684], [5.075847, 0.859143, 18.211171], [3.624583, 3.194476, 18.867298], [5.078175, 5.674375, 19.405448], [3.624583, -0.654985, 20.139555], [5.072842, 1.750189, 20.913789], [3.624583, 4.2168, 21.520081], [5.077669, 6.641579, 22.164145], [3.624583, 1.193432, 0.412679], [5.07966, 3.622513, 1.055775], [3.624583, 6.087925, 1.661773], [5.078114, 8.492252, 2.430786], [3.624583, 2.155912, 3.182045], [5.067676, 4.646526, 3.721827], [3.624583, 6.986051, 4.357318], [5.072574, 2.661483, 5.590583], [5.075213, 7.521531, 16.389287], [3.624583, 1.275931, 15.786331], [5.075575, 3.649047, 15.0617], [3.624583, 6.079122, 14.316582], [5.074988, -0.189123, 13.686232], [3.624583, 2.22008, 13.020936], [5.075522, 4.635281, 12.292948], [3.624583, 7.056987, 11.613162], [5.076163, 0.765372, 10.956164], [3.624583, 3.189262, 10.278015], [5.077136, 5.606006, 9.54971], [3.624583, 8.011764, 8.880204], [5.077083, 1.744146, 8.258405], [3.624583, 4.176793, 7.516554], [5.075632, 6.545123, 6.778909], [3.624583, 0.307885, 6.184793], [6.527516, 5.1627, 16.991271], [7.978381, 0.860113, 18.210984], [6.525942, 3.192762, 18.869258], [7.978381, 5.678011, 19.403074], [6.526717, -0.653065, 20.134404], [7.978381, 1.756553, 20.926196], [6.536557, 4.207538, 21.535354], [7.978381, 6.647096, 22.162833], [6.530443, 1.204162, 0.413672], [7.978381, 3.619572, 1.080428], [6.531364, 6.075069, 1.665569], [7.978381, 8.492091, 2.439007], [6.532152, 2.17544, 3.164434], [7.978381, 4.648102, 3.727508], [6.52515, 6.989368, 4.358884], [7.978381, 2.656088, 5.585476], [7.978381, 7.520314, 16.386593], [6.526402, 1.275563, 15.785764], [7.978381, 3.648672, 15.059694], [6.526102, 6.077796, 14.320343], [7.978381, -0.188297, 13.686352], [6.52667, 2.219256, 13.020679], [7.978381, 4.635422, 12.293749], [6.52735, 7.057063, 11.618453], [7.978381, 0.767273, 10.95475], [6.528004, 3.190055, 10.278008], [7.978381, 5.604409, 9.550112], [6.528205, 8.009225, 8.88672], [7.978381, 1.744198, 8.254111], [6.527956, 4.176214, 7.507725], [7.978381, 6.543718, 6.776886], [6.525428, 0.305573, 6.189599]]}, "relaxed_by_dft_angstrom": {"symbols": ["Ag", "Ag", "Ag", "Ag", "Ag", "Ag", "Ag", "Ag", "Ag", "Ag", "Ag", "Ag", "Ag", "Ag", "Ag", "Ag", "Ag", "Ag", "Ag", "Ag", "Ag", "Ag", "Ag", "Ag", "Ag", "Ag", "Ag", "Ag", "Ag", "Ag", "Ag", "Ag", "Ag", "Ag", "Ag", "Ag", "Ag", "Ag", "Ag", "Ag", "Ag", "Ag", "Ag", "Ag", "Ag", "Ag", "Ag", "Ag", "Ag", "Ag", "Ag", "Ag", "Ag", "Ag", "Ag", "Ag", "Ag", "Ag", "Ag", "Ag", "Ag", "Ag", "Ag", "Ag", "Ag", "Ag", "Ag", "Ag", "Ag", "Ag", "Ag", "Ag", "Ag", "Mo", "Ag", "Ag", "Ag", "Ag", "Ag", "Ag", "Ag", "Ag", "Ag", "Ag", "Ag", "Ag", "Ag", "Ag", "Ag", "Ag", "Ag", "Ag", "Ag", "Ag", "Ag", "Ag"], "cell": [[8.707596, 0.0, 0.0], [0.0, 8.707596, 0.0], [0.0, -0.87076, 22.539511]], "positions": [[0.721477, 5.164661, 16.986041], [2.174149, 0.860312, 18.215352], [0.722715, 3.194325, 18.853855], [2.174209, 5.687775, 19.391903], [0.720423, -0.661911, 20.124084], [2.171925, 1.753738, 20.912042], [0.720749, 4.215771, 21.519124], [2.176442, 6.636992, 22.159697], [0.727106, 1.185016, 0.403258], [2.183156, 3.617478, 1.058791], [0.724062, 6.090621, 1.669939], [2.178785, 8.500221, 2.442039], [0.72352, 2.148905, 3.189818], [2.173033, 4.643728, 3.723385], [0.726288, 6.995976, 4.356297], [2.177653, 2.666719, 5.594279], [2.17438, 7.524306, 16.404138], [0.722789, 1.279476, 15.790495], [2.173884, 3.644675, 15.069813], [0.724323, 6.082551, 14.323175], [2.174842, -0.186198, 13.692875], [0.723478, 2.220828, 13.020895], [2.174323, 4.633823, 12.299651], [0.721257, 7.057606, 11.621529], [2.173282, 0.763766, 10.954807], [0.722087, 3.191224, 10.276569], [2.172314, 5.604394, 9.55525], [0.720693, 8.006437, 8.88292], [2.172891, 1.74066, 8.256494], [0.721445, 4.181513, 7.505238], [2.172945, 6.540712, 6.775052], [0.723807, 0.307399, 6.183354], [3.624583, 5.168346, 16.981907], [5.075017, 0.860312, 18.215352], [3.624583, 3.197389, 18.852059], [5.074957, 5.687775, 19.391903], [3.624583, -0.656549, 20.128372], [5.077241, 1.753738, 20.912042], [3.624583, 4.21361, 21.510274], [5.072724, 6.636992, 22.159697], [3.624583, 1.189337, 0.403978], [5.06601, 3.617478, 1.058791], [3.624583, 6.0851, 1.66002], [5.070381, 8.500221, 2.442039], [3.624583, 2.155643, 3.184569], [5.076133, 4.643728, 3.723385], [3.624583, 6.97708, 4.354532], [5.071513, 2.666719, 5.594279], [5.074786, 7.524306, 16.404138], [3.624583, 1.283201, 15.793053], [5.075282, 3.644675, 15.069813], [3.624583, 6.085451, 14.318046], [5.074324, -0.186198, 13.692875], [3.624583, 2.221157, 13.017943], [5.074843, 4.633823, 12.299651], [3.624583, 7.058833, 11.614134], [5.075884, 0.763766, 10.954807], [3.624583, 3.189772, 10.273513], [5.076852, 5.604394, 9.55525], [3.624583, 8.008412, 8.872882], [5.076275, 1.74066, 8.256494], [3.624583, 4.183154, 7.511349], [5.076221, 6.540712, 6.775052], [3.624583, 0.305868, 6.17002], [6.52769, 5.164661, 16.986041], [7.978381, 0.857084, 18.208601], [6.526451, 3.194325, 18.853855], [7.978381, 5.681471, 19.393006], [6.528743, -0.661911, 20.124084], [7.978381, 1.752548, 20.906993], [6.528417, 4.215771, 21.519124], [7.978381, 6.638175, 22.163067], [6.52206, 1.185016, 0.403258], [7.978381, 3.615653, 1.088779], [6.525104, 6.090621, 1.669939], [7.978381, 8.503565, 2.440152], [6.525646, 2.148905, 3.189818], [7.978381, 4.657145, 3.767392], [6.522878, 6.995976, 4.356297], [7.978381, 2.65601, 5.594499], [7.978381, 7.521662, 16.394671], [6.526377, 1.279476, 15.790495], [7.978381, 3.642465, 15.071733], [6.524843, 6.082551, 14.323175], [7.978381, -0.185545, 13.691186], [6.525688, 2.220828, 13.020895], [7.978381, 4.633795, 12.304917], [6.52791, 7.057606, 11.621529], [7.978381, 0.767771, 10.956437], [6.527079, 3.191224, 10.276569], [7.978381, 5.602562, 9.556122], [6.528474, 8.006437, 8.88292], [7.978381, 1.741675, 8.257985], [6.527721, 4.181513, 7.505238], [7.978381, 6.53935, 6.770289], [6.525359, 0.307399, 6.183354]]}}, {"cell": "Σ9(221) tilt boundary with one Mo", "site": "in place of one Ag, 0.1 Å from site 5, with like sites only 2.90 Å apart, 12 neighbours at 2.88–3.41 Å and the next at 3.97, +2.9 µB", "energy_from_the_grain_eV": 0.068, "dft_version": "0.2.0", "k_mesh": [4, 4, 2], "energy_eV": -727335.0680831905, "stress_GPa": [[0.7777, -0.0, -0.0], [-0.0, -0.2703, -0.0861], [-0.0, -0.0861, -0.1449]], "total_site_moment_bohr_magnetons": 3.19, "start_made_by": "relaxation in the learned potential PET-OMat", "start_angstrom": {"symbols": ["Ag", "Ag", "Ag", "Mo", "Ag", "Ag", "Ag", "Ag", "Ag", "Ag", "Ag", "Ag", "Ag", "Ag", "Ag", "Ag", "Ag", "Ag", "Ag", "Ag", "Ag", "Ag", "Ag", "Ag", "Ag", "Ag", "Ag", "Ag", "Ag", "Ag", "Ag", "Ag", "Ag", "Ag", "Ag", "Ag", "Ag", "Ag", "Ag", "Ag", "Ag", "Ag", "Ag", "Ag", "Ag", "Ag", "Ag", "Ag", "Ag", "Ag", "Ag", "Ag", "Ag", "Ag", "Ag", "Ag", "Ag", "Ag", "Ag", "Ag", "Ag", "Ag", "Ag", "Ag", "Ag", "Ag", "Ag", "Ag", "Ag", "Ag", "Ag", "Ag", "Ag", "Ag", "Ag", "Ag", "Ag", "Ag", "Ag", "Ag", "Ag", "Ag", "Ag", "Ag", "Ag", "Ag", "Ag", "Ag", "Ag", "Ag", "Ag", "Ag", "Ag", "Ag", "Ag", "Ag"], "cell": [[8.707596, 0.0, 0.0], [0.0, 8.707596, 0.0], [0.0, -0.87076, 22.539511]], "positions": [[0.726476, 5.156597, 16.988944], [2.173317, 0.888046, 18.210354], [0.723445, 3.206321, 18.875948], [2.173317, 5.687706, 19.411643], [0.727486, -0.649483, 20.111457], [2.173317, 1.762173, 20.920227], [0.728481, 4.229533, 21.520083], [2.173317, 6.652517, 22.160345], [0.72128, 1.202307, 0.410138], [2.173317, 3.61776, 1.06048], [0.720081, 6.085347, 1.661575], [2.173317, 8.489714, 2.432816], [0.719933, 2.156056, 3.176232], [2.173317, 4.640141, 3.711276], [0.722072, 6.978873, 4.360077], [2.173317, 2.664273, 5.587453], [2.173317, 7.506885, 16.450351], [0.721038, 1.26456, 15.784562], [2.173317, 3.638805, 15.064022], [0.722275, 6.077871, 14.324407], [2.173317, -0.198653, 13.706987], [0.722419, 2.21212, 13.024396], [2.173317, 4.631597, 12.302399], [0.723221, 7.055627, 11.623085], [2.173317, 0.762482, 10.962992], [0.722685, 3.187083, 10.284416], [2.173317, 5.604425, 9.558433], [0.722715, 8.010666, 8.888236], [2.173317, 1.744039, 8.259001], [0.723242, 4.176515, 7.517918], [2.173317, 6.547449, 6.784389], [0.721557, 0.306316, 6.187943], [3.620159, 5.156597, 16.988944], [5.077399, 0.867663, 18.208345], [3.623189, 3.206321, 18.875948], [5.067126, 5.689268, 19.388137], [3.619148, -0.649483, 20.111457], [5.076731, 1.755976, 20.916767], [3.618153, 4.229533, 21.520083], [5.074836, 6.650259, 22.152107], [3.625354, 1.202307, 0.410138], [5.075344, 3.62431, 1.051712], [3.626554, 6.085347, 1.661575], [5.07476, 8.489009, 2.430887], [3.626701, 2.156056, 3.176232], [5.077187, 4.641886, 3.710431], [3.624562, 6.978873, 4.360077], [5.07441, 2.666105, 5.588123], [5.075846, 7.515209, 16.4004], [3.625597, 1.26456, 15.784562], [5.078479, 3.643127, 15.052351], [3.624359, 6.077871, 14.324407], [5.075496, -0.195242, 13.690614], [3.624215, 2.21212, 13.024396], [5.075702, 4.633634, 12.295079], [3.623413, 7.055627, 11.623085], [5.07422, 0.762278, 10.956878], [3.623949, 3.187083, 10.284416], [5.074539, 5.605154, 9.553209], [3.623919, 8.010666, 8.888236], [5.075709, 1.74555, 8.258229], [3.623392, 4.176515, 7.517918], [5.075631, 6.547559, 6.783984], [3.625078, 0.306316, 6.187943], [6.527115, 5.154139, 16.977543], [7.976832, 0.867663, 18.208345], [6.527115, 3.19575, 18.867633], [7.987104, 5.689268, 19.388137], [6.527115, -0.647255, 20.130434], [7.977499, 1.755976, 20.916767], [6.527115, 4.224565, 21.520079], [7.979394, 6.650259, 22.152107], [6.527115, 1.195504, 0.411211], [7.978886, 3.62431, 1.051712], [6.527115, 6.087611, 1.653412], [7.979471, 8.489009, 2.430887], [6.527115, 2.155946, 3.176034], [7.977043, 4.641886, 3.710431], [6.527115, 6.979923, 4.359569], [7.97982, 2.666105, 5.588123], [7.978384, 7.515209, 16.4004], [6.527115, 1.267232, 15.784977], [7.975751, 3.643127, 15.052351], [6.527115, 6.079814, 14.320215], [7.978735, -0.195242, 13.690614], [6.527115, 2.20943, 13.015539], [7.978528, 4.633634, 12.295079], [6.527115, 7.055325, 11.61589], [7.98001, 0.762278, 10.956878], [6.527115, 3.188558, 10.281504], [7.979692, 5.605154, 9.553209], [6.527115, 8.011757, 8.884885], [7.978522, 1.74555, 8.258229], [6.527115, 4.176737, 7.516104], [7.978599, 6.547559, 6.783984], [6.527115, 0.307674, 6.185257]]}, "relaxed_by_dft_angstrom": {"symbols": ["Ag", "Ag", "Ag", "Mo", "Ag", "Ag", "Ag", "Ag", "Ag", "Ag", "Ag", "Ag", "Ag", "Ag", "Ag", "Ag", "Ag", "Ag", "Ag", "Ag", "Ag", "Ag", "Ag", "Ag", "Ag", "Ag", "Ag", "Ag", "Ag", "Ag", "Ag", "Ag", "Ag", "Ag", "Ag", "Ag", "Ag", "Ag", "Ag", "Ag", "Ag", "Ag", "Ag", "Ag", "Ag", "Ag", "Ag", "Ag", "Ag", "Ag", "Ag", "Ag", "Ag", "Ag", "Ag", "Ag", "Ag", "Ag", "Ag", "Ag", "Ag", "Ag", "Ag", "Ag", "Ag", "Ag", "Ag", "Ag", "Ag", "Ag", "Ag", "Ag", "Ag", "Ag", "Ag", "Ag", "Ag", "Ag", "Ag", "Ag", "Ag", "Ag", "Ag", "Ag", "Ag", "Ag", "Ag", "Ag", "Ag", "Ag", "Ag", "Ag", "Ag", "Ag", "Ag", "Ag"], "cell": [[8.707596, 0.0, 0.0], [0.0, 8.707596, 0.0], [0.0, -0.87076, 22.539511]], "positions": [[0.710154, 5.128315, 16.956265], [2.173317, 0.845276, 18.228752], [0.722423, 3.19596, 18.860586], [2.173317, 5.744375, 19.366897], [0.710052, -0.614179, 20.166468], [2.173317, 1.77954, 20.924801], [0.727081, 4.238341, 21.515583], [2.173317, 6.658907, 22.188678], [0.721577, 1.209525, 0.422629], [2.173317, 3.628934, 1.070602], [0.719368, 6.081985, 1.669056], [2.173317, 8.496173, 2.453656], [0.720199, 2.148306, 3.184928], [2.173317, 4.637979, 3.731358], [0.721288, 6.974619, 4.359221], [2.173317, 2.65819, 5.589456], [2.173317, 7.489641, 16.438393], [0.72393, 1.268835, 15.79876], [2.173317, 3.627717, 15.045477], [0.720419, 6.080396, 14.315244], [2.173317, -0.191383, 13.710714], [0.721105, 2.210338, 13.012304], [2.173317, 4.631391, 12.294801], [0.723417, 7.059511, 11.619802], [2.173317, 0.76326, 10.95672], [0.721332, 3.188704, 10.27095], [2.173317, 5.603951, 9.554254], [0.723364, 8.008525, 8.879299], [2.173317, 1.740499, 8.253331], [0.722647, 4.181461, 7.503346], [2.173317, 6.542526, 6.77587], [0.721736, 0.303267, 6.174252], [3.63648, 5.128315, 16.956265], [5.078789, 0.857873, 18.218214], [3.624211, 3.19596, 18.860586], [5.081979, 5.708461, 19.375158], [3.636583, -0.614179, 20.166468], [5.08258, 1.776826, 20.923303], [3.619554, 4.238341, 21.515583], [5.075205, 6.647161, 22.165665], [3.625057, 1.209525, 0.422629], [5.076253, 3.624526, 1.062627], [3.627266, 6.081985, 1.669056], [5.07582, 8.492495, 2.443285], [3.626435, 2.148306, 3.184928], [5.077414, 4.637013, 3.725646], [3.625346, 6.974619, 4.359221], [5.076046, 2.661879, 5.590862], [5.07381, 7.51182, 16.413212], [3.622704, 1.268835, 15.79876], [5.08195, 3.627178, 15.046044], [3.626215, 6.080396, 14.315244], [5.075261, -0.191461, 13.697406], [3.625529, 2.210338, 13.012304], [5.076922, 4.63138, 12.295221], [3.623217, 7.059511, 11.619802], [5.074752, 0.760186, 10.950393], [3.625302, 3.188704, 10.27095], [5.074545, 5.604138, 9.553647], [3.62327, 8.008525, 8.879299], [5.076002, 1.739871, 8.25212], [3.623987, 4.181461, 7.503346], [5.07593, 6.543565, 6.778721], [3.624898, 0.303267, 6.174252], [6.527115, 5.147609, 16.96922], [7.975441, 0.857873, 18.218214], [6.527115, 3.198264, 18.858679], [7.972251, 5.708461, 19.375158], [6.527115, -0.645117, 20.137829], [7.97165, 1.776826, 20.923303], [6.527115, 4.235458, 21.514318], [7.979025, 6.647161, 22.165665], [6.527115, 1.194467, 0.411972], [7.977977, 3.624526, 1.062627], [6.527115, 6.081286, 1.661049], [7.97841, 8.492495, 2.443285], [6.527115, 2.145217, 3.181744], [7.976816, 4.637013, 3.725646], [6.527115, 6.97432, 4.356973], [7.978184, 2.661879, 5.590862], [7.98042, 7.51182, 16.413212], [6.527115, 1.268291, 15.795081], [7.97228, 3.627178, 15.046044], [6.527115, 6.081948, 14.320368], [7.978969, -0.191461, 13.697406], [6.527115, 2.206359, 13.004693], [7.977308, 4.63138, 12.295221], [6.527115, 7.057102, 11.617857], [7.979479, 0.760186, 10.950393], [6.527115, 3.188419, 10.269214], [7.979686, 5.604138, 9.553647], [6.527115, 8.007986, 8.876481], [7.978228, 1.739871, 8.25212], [6.527115, 4.181662, 7.505964], [7.9783, 6.543565, 6.778721], [6.527115, 0.30429, 6.171156]]}}, {"cell": "Σ9(221) tilt boundary with one Mo", "site": "in place of one Ag, 0.1 Å from site 7, with like sites only 2.90 Å apart, 11 neighbours at 2.86–2.96 Å and the next at 4.01, +2.8 µB", "energy_from_the_grain_eV": 0.094, "dft_version": "0.2.0", "k_mesh": [4, 4, 2], "energy_eV": -727335.0417173366, "stress_GPa": [[0.739, -0.0, -0.0], [-0.0, -0.3396, 0.0104], [-0.0, 0.0104, -0.0663]], "total_site_moment_bohr_magnetons": 3.12, "start_made_by": "relaxation in the learned potential PET-OMat", "start_angstrom": {"symbols": ["Ag", "Ag", "Ag", "Ag", "Ag", "Ag", "Ag", "Ag", "Ag", "Ag", "Ag", "Ag", "Ag", "Ag", "Ag", "Ag", "Ag", "Ag", "Ag", "Ag", "Ag", "Ag", "Ag", "Ag", "Ag", "Ag", "Ag", "Ag", "Ag", "Mo", "Ag", "Ag", "Ag", "Ag", "Ag", "Ag", "Ag", "Ag", "Ag", "Ag", "Ag", "Ag", "Ag", "Ag", "Ag", "Ag", "Ag", "Ag", "Ag", "Ag", "Ag", "Ag", "Ag", "Ag", "Ag", "Ag", "Ag", "Ag", "Ag", "Ag", "Ag", "Ag", "Ag", "Ag", "Ag", "Ag", "Ag", "Ag", "Ag", "Ag", "Ag", "Ag", "Ag", "Ag", "Ag", "Ag", "Ag", "Ag", "Ag", "Ag", "Ag", "Ag", "Ag", "Ag", "Ag", "Ag", "Ag", "Ag", "Ag", "Ag", "Ag", "Ag", "Ag", "Ag", "Ag", "Ag"], "cell": [[8.707596, 0.0, 0.0], [0.0, 8.707596, 0.0], [0.0, -0.87076, 22.539511]], "positions": [[0.722051, 5.164912, 16.98463], [2.172652, 0.86146, 18.211656], [0.722051, 3.195661, 18.871557], [2.17238, 5.6764, 19.40089], [0.722051, -0.652013, 20.136239], [2.1728, 1.751102, 20.920554], [0.722051, 4.215688, 21.529436], [2.172308, 6.644302, 22.162175], [0.722051, 1.193988, 0.421464], [2.173822, 3.618359, 1.062336], [0.722051, 6.08552, 1.665636], [2.172413, 8.491457, 2.449034], [0.722051, 2.157786, 3.18277], [2.172118, 4.642288, 3.723952], [0.722051, 6.978031, 4.365843], [2.169571, 2.670216, 5.591256], [2.17293, 7.524621, 16.387939], [0.722051, 1.281142, 15.785635], [2.173261, 3.651812, 15.056619], [0.722051, 6.083828, 14.315919], [2.173728, -0.182181, 13.686449], [0.722051, 2.225256, 13.012376], [2.173551, 4.638081, 12.293938], [0.722051, 7.063187, 11.619549], [2.173205, 0.765996, 10.954593], [0.722051, 3.19895, 10.261297], [2.173151, 5.609569, 9.553366], [0.722051, 8.005569, 8.881896], [2.174571, 1.74056, 8.255954], [0.722051, 4.157789, 7.532335], [2.168597, 6.524991, 6.778344], [0.722051, 0.302145, 6.185534], [3.623605, 5.165961, 16.987051], [5.075849, 0.862662, 18.209285], [3.624249, 3.194662, 18.869729], [5.075849, 5.675529, 19.401058], [3.625002, -0.653463, 20.133257], [5.075849, 1.749679, 20.917508], [3.622961, 4.216746, 21.525581], [5.075849, 6.64093, 22.161499], [3.623673, 1.191413, 0.415155], [5.075849, 3.619603, 1.050789], [3.620157, 6.08236, 1.660969], [5.075849, 8.482563, 2.432218], [3.62923, 2.152197, 3.176547], [5.075849, 4.640391, 3.704189], [3.626965, 6.977725, 4.360688], [5.075849, 2.66902, 5.587376], [5.075849, 7.523238, 16.390265], [3.624035, 1.280894, 15.786171], [5.075849, 3.651394, 15.059117], [3.624151, 6.083445, 14.317864], [5.075849, -0.181937, 13.691648], [3.623986, 2.223081, 13.017276], [5.075849, 4.64035, 12.293878], [3.626718, 7.063273, 11.619483], [5.075849, 0.769391, 10.953611], [3.626352, 3.191378, 10.27884], [5.075849, 5.605295, 9.555233], [3.625952, 8.009863, 8.883704], [5.075849, 1.743728, 8.256401], [3.6149, 4.176985, 7.514145], [5.075849, 6.546677, 6.78136], [3.624788, 0.30556, 6.184108], [6.528093, 5.165961, 16.987051], [7.979047, 0.86146, 18.211656], [6.527449, 3.194662, 18.869729], [7.979318, 5.6764, 19.40089], [6.526696, -0.653463, 20.133257], [7.978899, 1.751102, 20.920554], [6.528737, 4.216746, 21.525581], [7.97939, 6.644302, 22.162175], [6.528025, 1.191413, 0.415155], [7.977877, 3.618359, 1.062336], [6.531541, 6.08236, 1.660969], [7.979285, 8.491457, 2.449034], [6.522468, 2.152197, 3.176547], [7.97958, 4.642288, 3.723952], [6.524733, 6.977725, 4.360688], [7.982127, 2.670216, 5.591256], [7.978769, 7.524621, 16.387939], [6.527664, 1.280894, 15.786171], [7.978437, 3.651812, 15.056619], [6.527547, 6.083445, 14.317864], [7.977971, -0.182181, 13.686449], [6.527712, 2.223081, 13.017276], [7.978147, 4.638081, 12.293938], [6.524981, 7.063273, 11.619483], [7.978494, 0.765996, 10.954593], [6.525346, 3.191378, 10.27884], [7.978548, 5.609569, 9.553366], [6.525747, 8.009863, 8.883704], [7.977127, 1.74056, 8.255954], [6.536798, 4.176985, 7.514145], [7.983101, 6.524991, 6.778344], [6.52691, 0.30556, 6.184108]]}, "relaxed_by_dft_angstrom": {"symbols": ["Ag", "Ag", "Ag", "Ag", "Ag", "Ag", "Ag", "Ag", "Ag", "Ag", "Ag", "Ag", "Ag", "Ag", "Ag", "Ag", "Ag", "Ag", "Ag", "Ag", "Ag", "Ag", "Ag", "Ag", "Ag", "Ag", "Ag", "Ag", "Ag", "Mo", "Ag", "Ag", "Ag", "Ag", "Ag", "Ag", "Ag", "Ag", "Ag", "Ag", "Ag", "Ag", "Ag", "Ag", "Ag", "Ag", "Ag", "Ag", "Ag", "Ag", "Ag", "Ag", "Ag", "Ag", "Ag", "Ag", "Ag", "Ag", "Ag", "Ag", "Ag", "Ag", "Ag", "Ag", "Ag", "Ag", "Ag", "Ag", "Ag", "Ag", "Ag", "Ag", "Ag", "Ag", "Ag", "Ag", "Ag", "Ag", "Ag", "Ag", "Ag", "Ag", "Ag", "Ag", "Ag", "Ag", "Ag", "Ag", "Ag", "Ag", "Ag", "Ag", "Ag", "Ag", "Ag", "Ag"], "cell": [[8.707596, 0.0, 0.0], [0.0, 8.707596, 0.0], [0.0, -0.87076, 22.539511]], "positions": [[0.722051, 5.168632, 16.987285], [2.172418, 0.862585, 18.218149], [0.722051, 3.199421, 18.858331], [2.172301, 5.68726, 19.398349], [0.722051, -0.655897, 20.132695], [2.173489, 1.756235, 20.913951], [0.722051, 4.218379, 21.52284], [2.171113, 6.641479, 22.169024], [0.722051, 1.193254, 0.410862], [2.173459, 3.619887, 1.061898], [0.722051, 6.076624, 1.675034], [2.170893, 8.490327, 2.451936], [0.722051, 2.148972, 3.166467], [2.171317, 4.632035, 3.745175], [0.722051, 6.966204, 4.372719], [2.187474, 2.617083, 5.56251], [2.173373, 7.526274, 16.40569], [0.722051, 1.2816, 15.793608], [2.172241, 3.644536, 15.073332], [0.722051, 6.08573, 14.324869], [2.173493, -0.181331, 13.697629], [0.722051, 2.227433, 13.016741], [2.174127, 4.634888, 12.303504], [0.722051, 7.059378, 11.626904], [2.171492, 0.770967, 10.961567], [0.722051, 3.204067, 10.256238], [2.17867, 5.609565, 9.558548], [0.722051, 8.011971, 8.894977], [2.178474, 1.736422, 8.254023], [0.722051, 4.181319, 7.458011], [2.18582, 6.573988, 6.790492], [0.722051, 0.296935, 6.18512], [3.623653, 5.167998, 16.987372], [5.075849, 0.861346, 18.215622], [3.625105, 3.197433, 18.855232], [5.075849, 5.686819, 19.394791], [3.624488, -0.658995, 20.129781], [5.075849, 1.753017, 20.908688], [3.623638, 4.219445, 21.516832], [5.075849, 6.637776, 22.165654], [3.623235, 1.189096, 0.403474], [5.075849, 3.61968, 1.045848], [3.619266, 6.076267, 1.665633], [5.075849, 8.483411, 2.434856], [3.632595, 2.148161, 3.15364], [5.075849, 4.639996, 3.712999], [3.625171, 6.973974, 4.357981], [5.075849, 2.658814, 5.572819], [5.075849, 7.524864, 16.405964], [3.624606, 1.28496, 15.796024], [5.075849, 3.647098, 15.070462], [3.62384, 6.085831, 14.324277], [5.075849, -0.17907, 13.701732], [3.624428, 2.226065, 13.019314], [5.075849, 4.639127, 12.299274], [3.627233, 7.065057, 11.626685], [5.075849, 0.775222, 10.958627], [3.623324, 3.194678, 10.270802], [5.075849, 5.599449, 9.557116], [3.630674, 8.013867, 8.894339], [5.075849, 1.749059, 8.252184], [3.627009, 4.182739, 7.48763], [5.075849, 6.543365, 6.783551], [3.637261, 0.298314, 6.182161], [6.528045, 5.167998, 16.987372], [7.97928, 0.862585, 18.218149], [6.526593, 3.197433, 18.855232], [7.979397, 5.68726, 19.398349], [6.52721, -0.658995, 20.129781], [7.978209, 1.756235, 20.913951], [6.528061, 4.219445, 21.516832], [7.980585, 6.641479, 22.169024], [6.528463, 1.189096, 0.403474], [7.978239, 3.619887, 1.061898], [6.532433, 6.076267, 1.665633], [7.980805, 8.490327, 2.451936], [6.519103, 2.148161, 3.15364], [7.980381, 4.632035, 3.745175], [6.526527, 6.973974, 4.357981], [7.964224, 2.617083, 5.56251], [7.978325, 7.526274, 16.40569], [6.527092, 1.28496, 15.796024], [7.979458, 3.644536, 15.073332], [6.527858, 6.085831, 14.324277], [7.978205, -0.181331, 13.697629], [6.52727, 2.226065, 13.019314], [7.977571, 4.634888, 12.303504], [6.524465, 7.065057, 11.626685], [7.980207, 0.770967, 10.961567], [6.528374, 3.194678, 10.270802], [7.973029, 5.609565, 9.558548], [6.521024, 8.013867, 8.894339], [7.973224, 1.736422, 8.254023], [6.524689, 4.182739, 7.48763], [7.965878, 6.573988, 6.790492], [6.514437, 0.298314, 6.182161]]}}, {"cell": "clean Σ5(100) twist boundary", "dft_version": "0.2.0", "k_mesh": [4, 4, 2], "energy_eV": -760389.0121489483, "stress_GPa": [[1.06, -0.0286, 0.0035], [-0.0286, 1.1029, 0.0017], [0.0035, 0.0017, 0.3469]], "total_site_moment_bohr_magnetons": 0.0, "start_made_by": "relaxation in the learned potential PET-OMat", "start_angstrom": {"symbols": ["Ag", "Ag", "Ag", "Ag", "Ag", "Ag", "Ag", "Ag", "Ag", "Ag", "Ag", "Ag", "Ag", "Ag", "Ag", "Ag", "Ag", "Ag", "Ag", "Ag", "Ag", "Ag", "Ag", "Ag", "Ag", "Ag", "Ag", "Ag", "Ag", "Ag", "Ag", "Ag", "Ag", "Ag", "Ag", "Ag", "Ag", "Ag", "Ag", "Ag", "Ag", "Ag", "Ag", "Ag", "Ag", "Ag", "Ag", "Ag", "Ag", "Ag", "Ag", "Ag", "Ag", "Ag", "Ag", "Ag", "Ag", "Ag", "Ag", "Ag", "Ag", "Ag", "Ag", "Ag", "Ag", "Ag", "Ag", "Ag", "Ag", "Ag", "Ag", "Ag", "Ag", "Ag", "Ag", "Ag", "Ag", "Ag", "Ag", "Ag", "Ag", "Ag", "Ag", "Ag", "Ag", "Ag", "Ag", "Ag", "Ag", "Ag", "Ag", "Ag", "Ag", "Ag", "Ag", "Ag", "Ag", "Ag", "Ag", "Ag"], "cell": [[8.707596, -2.902532, 0.0], [2.902532, 8.707596, 0.0], [2.322026, 1.161013, 21.199068]], "positions": [[11.021211, 4.079211, 16.88076], [5.206446, 4.1582, 17.155065], [5.296016, 6.994522, 17.153913], [2.237293, 1.16633, 17.154943], [11.03289, 1.100667, 17.155405], [12.455213, 5.500447, 19.139728], [6.668747, 5.534104, 19.210138], [9.589259, 2.657854, 19.149111], [3.795747, 2.606174, 19.139265], [3.732892, 5.552141, 19.139755], [-0.008127, 0.016319, 0.010571], [8.709951, 0.014754, 0.010355], [8.705249, 2.922838, 0.026208], [5.210651, 4.075877, 21.194002], [2.883923, 5.822948, 0.010787], [1.460686, 1.498269, 2.080482], [10.183007, 1.446574, 2.080454], [10.120153, 4.392542, 2.080945], [4.32664, 4.340861, 2.071099], [7.247153, 1.464612, 2.010072], [2.894688, 2.919504, 4.33945], [2.883009, 5.898048, 4.064805], [11.678606, 5.832385, 4.065267], [8.619883, 0.004194, 4.066297], [8.709453, 2.840515, 4.065145], [4.288993, 7.327638, 14.664679], [9.570921, -0.274099, 14.938984], [9.044216, 3.734495, 14.664339], [11.366513, 2.102775, 14.664801], [4.868726, 3.152712, 14.665831], [9.279566, 1.719918, 12.680479], [2.859581, 2.92118, 12.670633], [11.018485, 4.080808, 12.609606], [4.670999, 5.236505, 12.680016], [12.765568, 6.440314, 12.679989], [11.311748, 2.048092, 10.610105], [4.931215, 3.218429, 10.609889], [4.352328, 7.274881, 10.625742], [9.563571, -0.276166, 10.594468], [8.984685, 3.780286, 10.610321], [4.636334, 5.278797, 8.539731], [1.150331, 0.558401, 8.540221], [9.2449, 1.762211, 8.540194], [2.897414, 2.917907, 8.610604], [11.056318, 4.077535, 8.549577], [9.626907, -0.328923, 6.555531], [9.047174, 3.846004, 6.554378], [2.549387, 4.89594, 6.555409], [4.871683, 3.26422, 6.555871], [4.344979, 7.272814, 6.281226], [5.216147, 1.176679, 16.88076], [11.01151, 7.060732, 17.155065], [8.198548, 1.189458, 17.153913], [8.042357, 4.068862, 17.154943], [8.130358, 6.905731, 17.155405], [6.650149, 2.597915, 19.139728], [9.571279, -0.27096, 19.210138], [6.686728, 8.462918, 19.149111], [9.600811, 5.508705, 19.139265], [6.635424, -0.252923, 19.139755], [5.796937, 2.918851, 0.010571], [5.807419, 5.819818, 0.010355], [2.900185, 0.020306, 0.026208], [11.015715, 6.978409, 21.194002], [5.786455, 0.017884, 0.010787], [7.26575, 4.400801, 2.080482], [7.280476, 7.251638, 2.080454], [4.315089, 1.49001, 2.080945], [7.229172, -1.464203, 2.071099], [4.344621, 7.269675, 2.010072], [8.699752, 5.822036, 4.33945], [5.785541, 0.092984, 4.064805], [5.873543, 2.929853, 4.065267], [5.717351, 5.809258, 4.066297], [2.904389, -0.062016, 4.065145], [7.191525, 1.522574, 14.664679], [6.668389, 5.530965, 14.938984], [3.239152, 0.831964, 14.664339], [8.463981, 7.907839, 14.664801], [10.673789, 6.055243, 14.665831], [6.377034, 7.524982, 12.680479], [8.664645, 5.823712, 12.670633], [5.213421, 1.178276, 12.609606], [7.573531, -0.568559, 12.680016], [6.960504, 3.537782, 12.679989], [5.506684, -0.85444, 10.610105], [10.736278, 6.120961, 10.609889], [7.25486, 1.469817, 10.625742], [6.661039, 5.528898, 10.594468], [3.179621, 0.877754, 10.610321], [7.538866, -0.526266, 8.539731], [6.955395, 3.460933, 8.540221], [6.342368, 7.567275, 8.540194], [8.702478, 5.820439, 8.610604], [5.251254, 1.175003, 8.549577], [6.724375, 5.476141, 6.555531], [3.24211, 0.943472, 6.554378], [5.451919, -0.909124, 6.555409], [10.676747, 6.166752, 6.555871], [7.247511, 1.46775, 6.281226]]}, "relaxed_by_dft_angstrom": {"symbols": ["Ag", "Ag", "Ag", "Ag", "Ag", "Ag", "Ag", "Ag", "Ag", "Ag", "Ag", "Ag", "Ag", "Ag", "Ag", "Ag", "Ag", "Ag", "Ag", "Ag", "Ag", "Ag", "Ag", "Ag", "Ag", "Ag", "Ag", "Ag", "Ag", "Ag", "Ag", "Ag", "Ag", "Ag", "Ag", "Ag", "Ag", "Ag", "Ag", "Ag", "Ag", "Ag", "Ag", "Ag", "Ag", "Ag", "Ag", "Ag", "Ag", "Ag", "Ag", "Ag", "Ag", "Ag", "Ag", "Ag", "Ag", "Ag", "Ag", "Ag", "Ag", "Ag", "Ag", "Ag", "Ag", "Ag", "Ag", "Ag", "Ag", "Ag", "Ag", "Ag", "Ag", "Ag", "Ag", "Ag", "Ag", "Ag", "Ag", "Ag", "Ag", "Ag", "Ag", "Ag", "Ag", "Ag", "Ag", "Ag", "Ag", "Ag", "Ag", "Ag", "Ag", "Ag", "Ag", "Ag", "Ag", "Ag", "Ag", "Ag"], "cell": [[8.707596, -2.902532, 0.0], [2.902532, 8.707596, 0.0], [2.322026, 1.161013, 21.199068]], "positions": [[11.021211, 4.079211, 16.88076], [5.206446, 4.1582, 17.155065], [5.296016, 6.994522, 17.153913], [2.237293, 1.16633, 17.154943], [11.03289, 1.100667, 17.155405], [12.455213, 5.500447, 19.139728], [6.668747, 5.534104, 19.210138], [9.58926, 2.657854, 19.149111], [3.795747, 2.606173, 19.139265], [3.732892, 5.552141, 19.139755], [-0.008127, 0.016319, 0.010571], [8.709951, 0.014754, 0.010355], [8.705249, 2.922838, 0.026208], [5.210651, 4.075877, 21.194002], [2.883923, 5.822948, 0.010787], [1.460686, 1.498269, 2.080482], [10.183007, 1.446574, 2.080455], [10.120153, 4.392542, 2.080945], [4.32664, 4.340861, 2.071099], [7.247153, 1.464611, 2.010072], [2.894688, 2.919504, 4.33945], [2.883009, 5.898048, 4.064805], [11.678607, 5.832385, 4.065267], [8.619883, 0.004194, 4.066297], [8.709453, 2.840515, 4.065145], [4.288993, 7.327638, 14.664679], [9.570921, -0.274099, 14.938984], [9.044217, 3.734495, 14.664339], [11.366513, 2.102775, 14.664801], [4.868726, 3.152711, 14.665831], [9.279566, 1.719918, 12.680479], [2.859581, 2.92118, 12.670633], [11.018485, 4.080808, 12.609606], [4.670999, 5.236505, 12.680016], [12.765568, 6.440314, 12.679989], [11.311748, 2.048092, 10.610105], [4.931215, 3.218429, 10.609889], [4.352328, 7.274881, 10.625742], [9.563571, -0.276166, 10.594468], [8.984685, 3.780286, 10.610321], [4.636334, 5.278797, 8.539731], [1.150331, 0.558401, 8.540221], [9.2449, 1.762211, 8.540194], [2.897414, 2.917907, 8.610604], [11.056318, 4.077535, 8.549577], [9.626907, -0.328923, 6.555531], [9.047174, 3.846004, 6.554379], [2.549387, 4.89594, 6.555409], [4.871683, 3.26422, 6.555871], [4.344979, 7.272814, 6.281226], [5.216147, 1.176679, 16.88076], [11.01151, 7.060732, 17.155065], [8.198548, 1.189458, 17.153913], [8.042357, 4.068862, 17.154943], [8.130358, 6.905731, 17.155405], [6.650149, 2.597915, 19.139728], [9.571279, -0.27096, 19.210138], [6.686728, 8.462918, 19.149111], [9.600811, 5.508705, 19.139265], [6.635424, -0.252923, 19.139755], [5.796937, 2.918851, 0.010571], [5.807419, 5.819818, 0.010355], [2.900185, 0.020306, 0.026208], [11.015715, 6.978409, 21.194002], [5.786455, 0.017884, 0.010787], [7.26575, 4.400801, 2.080482], [7.280475, 7.251638, 2.080455], [4.315089, 1.49001, 2.080945], [7.229172, -1.464203, 2.071099], [4.344621, 7.269675, 2.010072], [8.699752, 5.822036, 4.33945], [5.785541, 0.092984, 4.064805], [5.873543, 2.929853, 4.065267], [5.717351, 5.809258, 4.066297], [2.904389, -0.062017, 4.065145], [7.191525, 1.522574, 14.664679], [6.668389, 5.530965, 14.938984], [3.239153, 0.831963, 14.664339], [8.463981, 7.907839, 14.664801], [10.67379, 6.055243, 14.665831], [6.377034, 7.524982, 12.680479], [8.664645, 5.823712, 12.670633], [5.213421, 1.178276, 12.609606], [7.573531, -0.568559, 12.680016], [6.960504, 3.537782, 12.679989], [5.506684, -0.85444, 10.610105], [10.736279, 6.120961, 10.609889], [7.25486, 1.469817, 10.625742], [6.661039, 5.528898, 10.594468], [3.179621, 0.877754, 10.610321], [7.538866, -0.526267, 8.539731], [6.955395, 3.460933, 8.540221], [6.342368, 7.567275, 8.540194], [8.702478, 5.820439, 8.610604], [5.251254, 1.175003, 8.549577], [6.724375, 5.476141, 6.555531], [3.24211, 0.943472, 6.554379], [5.451919, -0.909124, 6.555409], [10.676747, 6.166752, 6.555871], [7.247511, 1.46775, 6.281226]]}}, {"cell": "Σ5(100) twist boundary with one Mo", "site": "in place of one Ag, 0.0 Å from site 2, 12 neighbours at 3.01–3.03 Å and the next at 4.03, +3.1 µB", "energy_from_the_grain_eV": -0.066, "dft_version": "0.2.0", "k_mesh": [4, 4, 2], "energy_eV": -757750.2476113563, "stress_GPa": [[1.0126, -0.0282, -0.0063], [-0.0282, 1.0524, 0.0046], [-0.0063, 0.0046, 0.2073]], "total_site_moment_bohr_magnetons": 3.19, "start_made_by": "relaxation in the learned potential PET-OMat", "start_angstrom": {"symbols": ["Ag", "Ag", "Ag", "Ag", "Ag", "Ag", "Ag", "Ag", "Ag", "Ag", "Ag", "Ag", "Ag", "Ag", "Ag", "Ag", "Ag", "Ag", "Ag", "Ag", "Ag", "Ag", "Ag", "Ag", "Ag", "Ag", "Ag", "Ag", "Ag", "Ag", "Ag", "Ag", "Ag", "Ag", "Ag", "Ag", "Ag", "Ag", "Ag", "Ag", "Ag", "Ag", "Ag", "Ag", "Ag", "Ag", "Ag", "Ag", "Ag", "Ag", "Mo", "Ag", "Ag", "Ag", "Ag", "Ag", "Ag", "Ag", "Ag", "Ag", "Ag", "Ag", "Ag", "Ag", "Ag", "Ag", "Ag", "Ag", "Ag", "Ag", "Ag", "Ag", "Ag", "Ag", "Ag", "Ag", "Ag", "Ag", "Ag", "Ag", "Ag", "Ag", "Ag", "Ag", "Ag", "Ag", "Ag", "Ag", "Ag", "Ag", "Ag", "Ag", "Ag", "Ag", "Ag", "Ag", "Ag", "Ag", "Ag", "Ag"], "cell": [[8.707596, -2.902532, 0.0], [2.902532, 8.707596, 0.0], [2.322026, 1.161013, 21.199068]], "positions": [[11.022157, 4.085558, 16.886848], [5.211331, 4.158405, 17.156788], [5.297893, 7.007918, 17.155053], [2.25064, 1.18254, 17.161854], [11.035302, 1.112511, 17.161397], [12.454615, 5.513416, 19.140904], [6.66981, 5.543921, 19.2131], [9.595347, 2.664774, 19.151512], [3.801716, 2.61329, 19.136708], [3.738463, 5.567482, 19.139679], [-0.007299, 0.024482, 0.012793], [8.713275, 0.023914, 0.009386], [8.708505, 2.932811, 0.029903], [5.211541, 4.087274, 21.196966], [2.887834, 5.834479, 0.009444], [1.461566, 1.507378, 2.078741], [10.184147, 1.455635, 2.083139], [10.124041, 4.400329, 2.084289], [4.328136, 4.350506, 2.073553], [7.247337, 1.476081, 2.012591], [2.895968, 2.923283, 4.342247], [2.883984, 5.905095, 4.07104], [11.68124, 5.842467, 4.069273], [8.62167, 0.013166, 4.067401], [8.70849, 2.849546, 4.06682], [4.285497, 7.320199, 14.666292], [9.570216, -0.27403, 14.946331], [9.044962, 3.731636, 14.670786], [11.363516, 2.100966, 14.667306], [4.866712, 3.147796, 14.681394], [9.280025, 1.717271, 12.685286], [2.858147, 2.919626, 12.679755], [11.016381, 4.078921, 12.613681], [4.671853, 5.234473, 12.685144], [12.763731, 6.438721, 12.687427], [11.314758, 2.04613, 10.614884], [4.931043, 3.214664, 10.621002], [4.351559, 7.275756, 10.630888], [9.562416, -0.278894, 10.601669], [8.984806, 3.775392, 10.614524], [4.638531, 5.275441, 8.545295], [1.149917, 0.55729, 8.546887], [9.244835, 1.757121, 8.54553], [2.897005, 2.914545, 8.617561], [11.056597, 4.074136, 8.555075], [9.625575, -0.333055, 6.557736], [9.047532, 3.842742, 6.559598], [2.550621, 4.892714, 6.560016], [4.870809, 3.257374, 6.564456], [4.345181, 7.272583, 6.28575], [5.218659, 1.184165, 16.90179], [11.014008, 7.067274, 17.157696], [8.191101, 1.196565, 17.157193], [8.046229, 4.077757, 17.161227], [8.130165, 6.923811, 17.16204], [6.647951, 2.604578, 19.134816], [9.57244, -0.261151, 19.214017], [6.694079, 8.476135, 19.143677], [9.60233, 5.513808, 19.141451], [6.636297, -0.24006, 19.135142], [5.797563, 2.927824, 0.009172], [5.810963, 5.828184, 0.012378], [2.902164, 0.029976, 0.030613], [11.017197, 6.989034, 21.194703], [5.789959, 0.029776, 0.013651], [7.268203, 4.411306, 2.082867], [7.282802, 7.262696, 2.078943], [4.317311, 1.500287, 2.080563], [7.230994, -1.45436, 2.073596], [4.345461, 7.27822, 2.010023], [8.700908, 5.830347, 4.339697], [5.785689, 0.102582, 4.070276], [5.873289, 2.941665, 4.069777], [5.718889, 5.82147, 4.067137], [2.905359, -0.052312, 4.066136], [7.187014, 1.520169, 14.678846], [6.66996, 5.531863, 14.946262], [3.241081, 0.825982, 14.682613], [8.463676, 7.909904, 14.680815], [10.674026, 6.052095, 14.671875], [6.375011, 7.523345, 12.689362], [8.663111, 5.820589, 12.678321], [5.211808, 1.175981, 12.620971], [7.572836, -0.572001, 12.689054], [6.961888, 3.535982, 12.689214], [5.50595, -0.856306, 10.622022], [10.731996, 6.118355, 10.614837], [7.25397, 1.467159, 10.636937], [6.661305, 5.526464, 10.601829], [3.179362, 0.87552, 10.621922], [7.537726, -0.528708, 8.545567], [6.95533, 3.457632, 8.546822], [6.342874, 7.564157, 8.546299], [8.699574, 5.818327, 8.615601], [5.251041, 1.170933, 8.558903], [6.724018, 5.470329, 6.555931], [3.240114, 0.939896, 6.561873], [5.451292, -0.911216, 6.559907], [10.674991, 6.162214, 6.562231], [7.248177, 1.467977, 6.285217]]}, "relaxed_by_dft_angstrom": {"symbols": ["Ag", "Ag", "Ag", "Ag", "Ag", "Ag", "Ag", "Ag", "Ag", "Ag", "Ag", "Ag", "Ag", "Ag", "Ag", "Ag", "Ag", "Ag", "Ag", "Ag", "Ag", "Ag", "Ag", "Ag", "Ag", "Ag", "Ag", "Ag", "Ag", "Ag", "Ag", "Ag", "Ag", "Ag", "Ag", "Ag", "Ag", "Ag", "Ag", "Ag", "Ag", "Ag", "Ag", "Ag", "Ag", "Ag", "Ag", "Ag", "Ag", "Ag", "Mo", "Ag", "Ag", "Ag", "Ag", "Ag", "Ag", "Ag", "Ag", "Ag", "Ag", "Ag", "Ag", "Ag", "Ag", "Ag", "Ag", "Ag", "Ag", "Ag", "Ag", "Ag", "Ag", "Ag", "Ag", "Ag", "Ag", "Ag", "Ag", "Ag", "Ag", "Ag", "Ag", "Ag", "Ag", "Ag", "Ag", "Ag", "Ag", "Ag", "Ag", "Ag", "Ag", "Ag", "Ag", "Ag", "Ag", "Ag", "Ag", "Ag"], "cell": [[8.707596, -2.902532, 0.0], [2.902532, 8.707596, 0.0], [2.322026, 1.161013, 21.199068]], "positions": [[11.022924, 4.08664, 16.879652], [5.212711, 4.186661, 17.152733], [5.299464, 7.029237, 17.152764], [2.221746, 1.184145, 17.156684], [11.05481, 1.113188, 17.15827], [12.448613, 5.517909, 19.14848], [6.668904, 5.543867, 19.220538], [9.598498, 2.66192, 19.161438], [3.795611, 2.620608, 19.151688], [3.741526, 5.570529, 19.147119], [-0.009361, 0.025987, 0.023946], [8.713351, 0.02506, 0.022084], [8.709173, 2.931568, 0.039014], [5.210728, 4.089311, 21.209932], [2.882569, 5.835581, 0.022007], [1.463451, 1.50492, 2.087173], [10.182129, 1.454335, 2.094468], [10.124214, 4.39988, 2.096854], [4.328282, 4.351022, 2.078545], [7.247617, 1.475944, 2.020973], [2.897204, 2.924036, 4.351888], [2.886248, 5.899925, 4.075438], [11.679113, 5.841581, 4.074017], [8.622378, 0.009841, 4.071999], [8.71189, 2.848854, 4.075475], [4.288346, 7.321649, 14.664404], [9.571023, -0.271506, 14.94102], [9.039822, 3.738602, 14.664071], [11.359292, 2.100911, 14.661841], [4.872982, 3.166204, 14.665986], [9.28291, 1.720425, 12.675111], [2.859351, 2.920275, 12.666857], [11.018315, 4.080942, 12.60407], [4.666895, 5.241039, 12.674067], [12.759385, 6.435854, 12.676736], [11.314725, 2.046125, 10.606614], [4.929178, 3.216497, 10.613459], [4.351907, 7.277721, 10.619473], [9.562032, -0.280715, 10.597423], [8.985765, 3.77255, 10.606334], [4.63683, 5.275651, 8.540187], [1.151862, 0.558723, 8.541181], [9.246749, 1.754186, 8.542102], [2.895309, 2.912223, 8.616764], [11.055929, 4.074957, 8.552931], [9.624994, -0.333381, 6.553134], [9.04811, 3.839901, 6.559635], [2.551906, 4.893775, 6.55928], [4.873993, 3.257481, 6.563363], [4.348053, 7.271575, 6.279219], [5.219367, 1.184727, 16.900986], [10.991679, 7.070973, 17.152744], [8.219661, 1.197405, 17.153917], [8.046401, 4.059378, 17.158102], [8.126917, 6.897477, 17.157721], [6.654122, 2.611288, 19.152846], [9.571353, -0.261794, 19.221275], [6.685964, 8.471388, 19.163638], [9.598543, 5.511009, 19.147698], [6.641456, -0.247041, 19.15267], [5.800858, 2.92798, 0.021676], [5.810488, 5.824451, 0.024322], [2.903333, 0.029444, 0.036777], [11.015603, 6.985522, 21.209584], [5.789895, 0.028973, 0.024661], [7.271392, 4.407363, 2.094382], [7.279871, 7.260061, 2.089452], [4.319395, 1.499063, 2.088938], [7.23006, -1.454404, 2.079134], [4.345394, 7.278905, 2.015701], [8.703969, 5.82777, 4.351771], [5.78535, 0.097143, 4.07512], [5.870631, 2.940623, 4.074796], [5.721725, 5.817426, 4.071822], [2.905736, -0.050083, 4.06981], [7.203223, 1.514496, 14.663716], [6.668512, 5.532692, 14.941537], [3.225229, 0.837945, 14.664794], [8.454882, 7.895889, 14.662787], [10.67404, 6.05718, 14.667134], [6.374279, 7.523373, 12.679534], [8.6657, 5.81791, 12.66272], [5.21336, 1.177488, 12.61533], [7.571251, -0.570712, 12.677823], [6.960436, 3.535128, 12.678462], [5.506163, -0.856024, 10.613143], [10.731386, 6.120355, 10.604875], [7.253415, 1.468543, 10.627122], [6.659094, 5.524451, 10.596448], [3.181218, 0.871914, 10.615612], [7.538289, -0.529134, 8.540363], [6.956009, 3.458253, 8.542431], [6.344463, 7.560821, 8.541482], [8.698285, 5.816441, 8.613964], [5.249906, 1.172372, 8.557043], [6.721917, 5.47074, 6.553365], [3.243587, 0.936184, 6.559183], [5.455798, -0.910248, 6.559285], [10.679775, 6.16023, 6.561101], [7.249241, 1.466454, 6.280275]]}}, {"cell": "Σ5(100) twist boundary with one Mo", "site": "in place of one Ag, 0.0 Å from site 3, with like sites only 2.85 Å apart, 12 neighbours at 2.87–3.03 Å and the next at 4.03, +2.7 µB", "energy_from_the_grain_eV": -0.042, "dft_version": "0.2.0", "k_mesh": [4, 4, 2], "energy_eV": -757750.2243630572, "stress_GPa": [[1.0542, -0.0281, 0.0011], [-0.0281, 1.0389, -0.0268], [0.0011, -0.0268, 0.2267]], "total_site_moment_bohr_magnetons": 2.77, "start_made_by": "relaxation in the learned potential PET-OMat", "start_angstrom": {"symbols": ["Ag", "Ag", "Ag", "Ag", "Ag", "Ag", "Ag", "Ag", "Ag", "Ag", "Ag", "Ag", "Ag", "Ag", "Ag", "Ag", "Ag", "Ag", "Ag", "Ag", "Ag", "Ag", "Ag", "Ag", "Ag", "Ag", "Ag", "Ag", "Ag", "Ag", "Ag", "Ag", "Ag", "Ag", "Ag", "Ag", "Ag", "Ag", "Ag", "Ag", "Ag", "Ag", "Ag", "Ag", "Ag", "Ag", "Ag", "Ag", "Ag", "Ag", "Ag", "Ag", "Ag", "Ag", "Ag", "Ag", "Ag", "Ag", "Ag", "Ag", "Ag", "Ag", "Ag", "Ag", "Ag", "Ag", "Ag", "Ag", "Ag", "Ag", "Ag", "Ag", "Ag", "Ag", "Ag", "Ag", "Ag", "Ag", "Ag", "Ag", "Ag", "Mo", "Ag", "Ag", "Ag", "Ag", "Ag", "Ag", "Ag", "Ag", "Ag", "Ag", "Ag", "Ag", "Ag", "Ag", "Ag", "Ag", "Ag", "Ag"], "cell": [[8.707596, -2.902532, 0.0], [2.902532, 8.707596, 0.0], [2.322026, 1.161013, 21.199068]], "positions": [[11.026176, 4.087621, 16.885033], [5.212428, 4.181348, 17.151524], [5.302867, 7.015111, 17.150546], [2.240549, 1.18581, 17.156008], [11.037262, 1.119858, 17.158931], [12.459945, 5.518166, 19.142516], [6.672837, 5.554368, 19.209937], [9.593976, 2.67848, 19.150075], [3.800887, 2.625187, 19.141142], [3.739518, 5.5703, 19.142403], [-0.003279, 0.032415, 0.013072], [8.714486, 0.033936, 0.013858], [8.710153, 2.941062, 0.03145], [5.216302, 4.093921, 21.197039], [2.889268, 5.840019, 0.013257], [1.464096, 1.515124, 2.083549], [10.188588, 1.463275, 2.086389], [10.126677, 4.408849, 2.088138], [4.330396, 4.35756, 2.077567], [7.249243, 1.481009, 2.015406], [2.897055, 2.92728, 4.347083], [2.886634, 5.912251, 4.07649], [11.68231, 5.851833, 4.074925], [8.624642, 0.023104, 4.072415], [8.711635, 2.85624, 4.068071], [4.290003, 7.309002, 14.66164], [9.570742, -0.273202, 14.941423], [9.028084, 3.733347, 14.656794], [11.356759, 2.096678, 14.661704], [4.861764, 3.145621, 14.67266], [9.2736, 1.699292, 12.686129], [2.856755, 2.909281, 12.677807], [11.005639, 4.0785, 12.616845], [4.659817, 5.225791, 12.682198], [12.769599, 6.429308, 12.690122], [11.306141, 2.037356, 10.619795], [4.926745, 3.207497, 10.616377], [4.348181, 7.265275, 10.632785], [9.558916, -0.289594, 10.602944], [8.975066, 3.769371, 10.622234], [4.630739, 5.269387, 8.548796], [1.146991, 0.546477, 8.551535], [9.240524, 1.7474, 8.548646], [2.892383, 2.90918, 8.619826], [11.052724, 4.06261, 8.556261], [9.623438, -0.348729, 6.560686], [9.040509, 3.836252, 6.567185], [2.539655, 4.885716, 6.559375], [4.866599, 3.256689, 6.566714], [4.344305, 7.268614, 6.287018], [5.220656, 1.190007, 16.877392], [11.01832, 7.078959, 17.161464], [8.20781, 1.215451, 17.148845], [8.051951, 4.094762, 17.15874], [8.135774, 6.930509, 17.163276], [6.656365, 2.619646, 19.13825], [9.577281, -0.251206, 19.213317], [6.691711, 8.4826, 19.148788], [9.606761, 5.529499, 19.144656], [6.642276, -0.229874, 19.140377], [5.800598, 2.938167, 0.015577], [5.812253, 5.838918, 0.014061], [2.905443, 0.039615, 0.027871], [11.021034, 6.997938, 21.200228], [5.791547, 0.037462, 0.011921], [7.269495, 4.417832, 2.085531], [7.285278, 7.270963, 2.084951], [4.319149, 1.506837, 2.08766], [7.234295, -1.446419, 2.077124], [4.347439, 7.286458, 2.014072], [8.702535, 5.831913, 4.345842], [5.786388, 0.107294, 4.076038], [5.877106, 2.947128, 4.075161], [5.723046, 5.826904, 4.070027], [2.904186, -0.046889, 4.069916], [7.181982, 1.506535, 14.662868], [6.709045, 5.534776, 14.910283], [3.238082, 0.813281, 14.669957], [8.464698, 7.881248, 14.653507], [10.670363, 6.042296, 14.677154], [6.383185, 7.510911, 12.68269], [8.670058, 5.804477, 12.6714], [5.207227, 1.175032, 12.615164], [7.565163, -0.595403, 12.685732], [6.954981, 3.531134, 12.685842], [5.50705, -0.870254, 10.625989], [10.723493, 6.103898, 10.623325], [7.251471, 1.456318, 10.633005], [6.661741, 5.521137, 10.607679], [3.17564, 0.867628, 10.61758], [7.536943, -0.537631, 8.544714], [6.949823, 3.450707, 8.547132], [6.339272, 7.557472, 8.545375], [8.696438, 5.810724, 8.615546], [5.249508, 1.164292, 8.560859], [6.719546, 5.465209, 6.561765], [3.243787, 0.935485, 6.56576], [5.45024, -0.917602, 6.562861], [10.672383, 6.150508, 6.568989], [7.246928, 1.464095, 6.286926]]}, "relaxed_by_dft_angstrom": {"symbols": ["Ag", "Ag", "Ag", "Ag", "Ag", "Ag", "Ag", "Ag", "Ag", "Ag", "Ag", "Ag", "Ag", "Ag", "Ag", "Ag", "Ag", "Ag", "Ag", "Ag", "Ag", "Ag", "Ag", "Ag", "Ag", "Ag", "Ag", "Ag", "Ag", "Ag", "Ag", "Ag", "Ag", "Ag", "Ag", "Ag", "Ag", "Ag", "Ag", "Ag", "Ag", "Ag", "Ag", "Ag", "Ag", "Ag", "Ag", "Ag", "Ag", "Ag", "Ag", "Ag", "Ag", "Ag", "Ag", "Ag", "Ag", "Ag", "Ag", "Ag", "Ag", "Ag", "Ag", "Ag", "Ag", "Ag", "Ag", "Ag", "Ag", "Ag", "Ag", "Ag", "Ag", "Ag", "Ag", "Ag", "Ag", "Ag", "Ag", "Ag", "Ag", "Mo", "Ag", "Ag", "Ag", "Ag", "Ag", "Ag", "Ag", "Ag", "Ag", "Ag", "Ag", "Ag", "Ag", "Ag", "Ag", "Ag", "Ag", "Ag"], "cell": [[8.707596, -2.902532, 0.0], [2.902532, 8.707596, 0.0], [2.322026, 1.161013, 21.199068]], "positions": [[11.028142, 4.0886, 16.889531], [5.206497, 4.180491, 17.155839], [5.29435, 7.018963, 17.162939], [2.239, 1.186312, 17.164744], [11.033147, 1.125005, 17.166331], [12.456419, 5.522434, 19.150998], [6.66964, 5.552778, 19.219862], [9.593893, 2.678431, 19.162307], [3.796747, 2.625424, 19.145377], [3.739263, 5.569703, 19.150396], [-0.00414, 0.032588, 0.016604], [8.714304, 0.031704, 0.017355], [8.712665, 2.941137, 0.034438], [5.213107, 4.093302, 21.201986], [2.887806, 5.842153, 0.016494], [1.463679, 1.51171, 2.080951], [10.187236, 1.463591, 2.086529], [10.128722, 4.408466, 2.092701], [4.332045, 4.35816, 2.072988], [7.249692, 1.481236, 2.011489], [2.89743, 2.925617, 4.346102], [2.891557, 5.907778, 4.071257], [11.68122, 5.851139, 4.072887], [8.627272, 0.022095, 4.066953], [8.71437, 2.856243, 4.069286], [4.296049, 7.310413, 14.672203], [9.574618, -0.267653, 14.955696], [9.037033, 3.717998, 14.679825], [11.370799, 2.090842, 14.670997], [4.866408, 3.142569, 14.681605], [9.283857, 1.712043, 12.686395], [2.859699, 2.909622, 12.675366], [11.02754, 4.068232, 12.616795], [4.676445, 5.220813, 12.683649], [12.758032, 6.436039, 12.689114], [11.312287, 2.036369, 10.612171], [4.925371, 3.204004, 10.607788], [4.347934, 7.266298, 10.621731], [9.559013, -0.285547, 10.596642], [8.983078, 3.758552, 10.607523], [4.627094, 5.266728, 8.533291], [1.150658, 0.550309, 8.536491], [9.243036, 1.743276, 8.534093], [2.891419, 2.909776, 8.608217], [11.053933, 4.064927, 8.548895], [9.621414, -0.348562, 6.546437], [9.042948, 3.835239, 6.558487], [2.53997, 4.888351, 6.546552], [4.869954, 3.256291, 6.554036], [4.345766, 7.268874, 6.275416], [5.217733, 1.193875, 16.888714], [11.011585, 7.080743, 17.16734], [8.204815, 1.219709, 17.160196], [8.053243, 4.097832, 17.168992], [8.12963, 6.933259, 17.173508], [6.652797, 2.623255, 19.144259], [9.573991, -0.252453, 19.223537], [6.690777, 8.481797, 19.160228], [9.605269, 5.530615, 19.151981], [6.643931, -0.229803, 19.148467], [5.800799, 2.937956, 0.018087], [5.813877, 5.836668, 0.016809], [2.906562, 0.039812, 0.027249], [11.020129, 6.996952, 21.210285], [5.789435, 0.038844, 0.015317], [7.27174, 4.414119, 2.087876], [7.283323, 7.269551, 2.085994], [4.320625, 1.505731, 2.086985], [7.23331, -1.446211, 2.076625], [4.34965, 7.28596, 2.009707], [8.703997, 5.828956, 4.350918], [5.787214, 0.102004, 4.073017], [5.874812, 2.943648, 4.070472], [5.72697, 5.823767, 4.068134], [2.904217, -0.044913, 4.06507], [7.188403, 1.504134, 14.674463], [6.682538, 5.528866, 14.941578], [3.230236, 0.823506, 14.679345], [8.45938, 7.89597, 14.674936], [10.688516, 6.050182, 14.689201], [6.361813, 7.525828, 12.681829], [8.668215, 5.80357, 12.67158], [5.201307, 1.162322, 12.613398], [7.571004, -0.571802, 12.687635], [6.949015, 3.503019, 12.683934], [5.500322, -0.861302, 10.609117], [10.733518, 6.111355, 10.610775], [7.250839, 1.455195, 10.62298], [6.65048, 5.514162, 10.596951], [3.170997, 0.868312, 10.607565], [7.534732, -0.537263, 8.534171], [6.952112, 3.44932, 8.537923], [6.337899, 7.553742, 8.535733], [8.695749, 5.809608, 8.614354], [5.245534, 1.167931, 8.54787], [6.718691, 5.464119, 6.553574], [3.245965, 0.932779, 6.552612], [5.450983, -0.916994, 6.55399], [10.674492, 6.149238, 6.560283], [7.246491, 1.463663, 6.276185]]}}, {"cell": "Σ5(100) twist boundary with one Mo", "site": "in place of one Ag, 0.0 Å from site 4, 12 neighbours at 2.88–2.94 Å and the next at 4.07, +2.7 µB", "energy_from_the_grain_eV": 0.019, "dft_version": "0.2.0", "k_mesh": [4, 4, 2], "energy_eV": -757750.1619300998, "stress_GPa": [[1.0176, -0.0264, -0.0246], [-0.0264, 1.077, 0.0088], [-0.0246, 0.0088, 0.1437]], "total_site_moment_bohr_magnetons": 2.8, "start_made_by": "relaxation in the learned potential PET-OMat", "start_angstrom": {"symbols": ["Ag", "Ag", "Ag", "Ag", "Ag", "Ag", "Ag", "Ag", "Ag", "Ag", "Ag", "Ag", "Ag", "Ag", "Ag", "Ag", "Ag", "Ag", "Ag", "Ag", "Ag", "Ag", "Ag", "Ag", "Ag", "Ag", "Ag", "Ag", "Ag", "Ag", "Ag", "Ag", "Ag", "Ag", "Ag", "Ag", "Ag", "Ag", "Ag", "Ag", "Ag", "Ag", "Ag", "Ag", "Ag", "Ag", "Ag", "Ag", "Ag", "Ag", "Ag", "Ag", "Ag", "Ag", "Ag", "Ag", "Ag", "Ag", "Ag", "Ag", "Ag", "Ag", "Ag", "Ag", "Ag", "Ag", "Ag", "Ag", "Ag", "Ag", "Ag", "Ag", "Ag", "Ag", "Ag", "Ag", "Ag", "Ag", "Ag", "Ag", "Ag", "Ag", "Ag", "Ag", "Ag", "Ag", "Ag", "Ag", "Ag", "Ag", "Ag", "Ag", "Ag", "Mo", "Ag", "Ag", "Ag", "Ag", "Ag", "Ag"], "cell": [[8.707596, -2.902532, 0.0], [2.902532, 8.707596, 0.0], [2.322026, 1.161013, 21.199068]], "positions": [[11.025646, 4.086394, 16.882943], [5.216086, 4.17049, 17.157741], [5.304829, 7.008971, 17.152143], [2.245099, 1.179983, 17.161712], [11.041834, 1.112389, 17.161298], [12.464122, 5.511651, 19.144754], [6.674892, 5.547275, 19.213473], [9.595908, 2.668551, 19.152721], [3.804039, 2.617911, 19.143346], [3.740646, 5.564987, 19.1427], [-0.002938, 0.029319, 0.01473], [8.715378, 0.026307, 0.016534], [8.713181, 2.935103, 0.031224], [5.217019, 4.086654, 21.194343], [2.890884, 5.834658, 0.01687], [1.465739, 1.512562, 2.083623], [10.192403, 1.457377, 2.083696], [10.127685, 4.404586, 2.090655], [4.332024, 4.348142, 2.074891], [7.250963, 1.475501, 2.011819], [2.897296, 2.925214, 4.350831], [2.887881, 5.906086, 4.075089], [11.68826, 5.84917, 4.069677], [8.625323, 0.018047, 4.072789], [8.716832, 2.844469, 4.064567], [4.281703, 7.319451, 14.665978], [9.570971, -0.279245, 14.942598], [9.036367, 3.730661, 14.66586], [11.348123, 2.098482, 14.663863], [4.855517, 3.155752, 14.672693], [9.271375, 1.714781, 12.680389], [2.852157, 2.916288, 12.669969], [11.011377, 4.076164, 12.612182], [4.658341, 5.234063, 12.683262], [12.764497, 6.433396, 12.683513], [11.303879, 2.042789, 10.610213], [4.924892, 3.216679, 10.611006], [4.348393, 7.270657, 10.629402], [9.558983, -0.284061, 10.595209], [8.97374, 3.778097, 10.614922], [4.621184, 5.282445, 8.542653], [1.159608, 0.544395, 8.54384], [9.233075, 1.743642, 8.543388], [2.89332, 2.913429, 8.612927], [11.030643, 4.078445, 8.560188], [9.619366, -0.33925, 6.565421], [9.027136, 3.842529, 6.565343], [2.544011, 4.895517, 6.56443], [4.872765, 3.259305, 6.568753], [4.344694, 7.272073, 6.284848], [5.222769, 1.18582, 16.882136], [11.019653, 7.068133, 17.159233], [8.20913, 1.202352, 17.15012], [8.052237, 4.083821, 17.161857], [8.139158, 6.916848, 17.160292], [6.658298, 2.608026, 19.141749], [9.576541, -0.258505, 19.214235], [6.694346, 8.474478, 19.152496], [9.609483, 5.520072, 19.145994], [6.643965, -0.240875, 19.141811], [5.802789, 2.929939, 0.015916], [5.815626, 5.83012, 0.013902], [2.906629, 0.030518, 0.032075], [11.022513, 6.990445, 21.202039], [5.791209, 0.028295, 0.015109], [7.2716, 4.410465, 2.089128], [7.284952, 7.262182, 2.090087], [4.317206, 1.501171, 2.085412], [7.232956, -1.451738, 2.081534], [4.34857, 7.28032, 2.010884], [8.702755, 5.828525, 4.33708], [5.783441, 0.109594, 4.071216], [5.876942, 2.940966, 4.074981], [5.715893, 5.817203, 4.066489], [2.904559, -0.050927, 4.070479], [7.184107, 1.520254, 14.665173], [6.667485, 5.532469, 14.938142], [3.236952, 0.825918, 14.669466], [8.458974, 7.906535, 14.663575], [10.670043, 6.05355, 14.670748], [6.372151, 7.524207, 12.68495], [8.660633, 5.821743, 12.679885], [5.208281, 1.181377, 12.614503], [7.573131, -0.572418, 12.685378], [6.95003, 3.538028, 12.687389], [5.508719, -0.85907, 10.615335], [10.729827, 6.112072, 10.612113], [7.249886, 1.46636, 10.630726], [6.6559, 5.530323, 10.600358], [3.178822, 0.874217, 10.611011], [7.527615, -0.554761, 8.548928], [6.958833, 3.477788, 8.550377], [6.362208, 7.554675, 8.54855], [8.695091, 5.813914, 8.625548], [5.257162, 1.180736, 8.553522], [6.7231, 5.484944, 6.562946], [3.242625, 0.935049, 6.566736], [5.467324, -0.917937, 6.564077], [10.671484, 6.140655, 6.568321], [7.247311, 1.465841, 6.286473]]}, "relaxed_by_dft_angstrom": {"symbols": ["Ag", "Ag", "Ag", "Ag", "Ag", "Ag", "Ag", "Ag", "Ag", "Ag", "Ag", "Ag", "Ag", "Ag", "Ag", "Ag", "Ag", "Ag", "Ag", "Ag", "Ag", "Ag", "Ag", "Ag", "Ag", "Ag", "Ag", "Ag", "Ag", "Ag", "Ag", "Ag", "Ag", "Ag", "Ag", "Ag", "Ag", "Ag", "Ag", "Ag", "Ag", "Ag", "Ag", "Ag", "Ag", "Ag", "Ag", "Ag", "Ag", "Ag", "Ag", "Ag", "Ag", "Ag", "Ag", "Ag", "Ag", "Ag", "Ag", "Ag", "Ag", "Ag", "Ag", "Ag", "Ag", "Ag", "Ag", "Ag", "Ag", "Ag", "Ag", "Ag", "Ag", "Ag", "Ag", "Ag", "Ag", "Ag", "Ag", "Ag", "Ag", "Ag", "Ag", "Ag", "Ag", "Ag", "Ag", "Ag", "Ag", "Ag", "Ag", "Ag", "Ag", "Mo", "Ag", "Ag", "Ag", "Ag", "Ag", "Ag"], "cell": [[8.707596, -2.902532, 0.0], [2.902532, 8.707596, 0.0], [2.322026, 1.161013, 21.199068]], "positions": [[11.025758, 4.086971, 16.881567], [5.213627, 4.168773, 17.161475], [5.301474, 7.01104, 17.153862], [2.246154, 1.177252, 17.167049], [11.041847, 1.113939, 17.164127], [12.461399, 5.512963, 19.148089], [6.674046, 5.546319, 19.214579], [9.595857, 2.667363, 19.154433], [3.800753, 2.616808, 19.141927], [3.741085, 5.56591, 19.142793], [-0.003435, 0.027508, 0.01141], [8.716596, 0.025163, 0.011715], [8.712507, 2.933891, 0.027165], [5.214595, 4.08705, 21.192873], [2.890688, 5.835481, 0.011863], [1.468083, 1.507956, 2.073944], [10.190052, 1.456187, 2.076062], [10.128071, 4.400704, 2.083066], [4.331853, 4.349662, 2.063984], [7.251111, 1.475508, 2.00328], [2.89941, 2.924648, 4.346647], [2.88491, 5.898413, 4.068157], [11.68839, 5.840166, 4.05596], [8.63111, 0.010738, 4.064165], [8.711731, 2.844864, 4.05421], [4.283672, 7.32187, 14.674054], [9.570691, -0.278001, 14.958406], [9.03388, 3.737329, 14.673883], [11.34826, 2.09928, 14.674698], [4.854944, 3.15926, 14.685564], [9.274946, 1.71512, 12.695723], [2.853874, 2.916563, 12.681803], [11.015162, 4.079552, 12.621071], [4.655757, 5.234321, 12.695367], [12.764107, 6.438147, 12.697596], [11.31303, 2.044699, 10.620613], [4.925093, 3.210936, 10.620011], [4.349031, 7.272562, 10.632403], [9.55812, -0.27546, 10.607872], [8.979793, 3.768378, 10.63008], [4.641093, 5.263183, 8.543481], [1.139739, 0.565254, 8.547549], [9.252591, 1.762619, 8.547852], [2.892005, 2.91321, 8.620075], [11.061097, 4.075286, 8.559426], [9.619177, -0.316473, 6.557315], [9.056807, 3.830116, 6.543805], [2.566611, 4.896008, 6.560036], [4.873839, 3.235915, 6.562399], [4.345936, 7.270963, 6.273554], [5.223209, 1.185359, 16.883519], [11.018405, 7.064923, 17.163684], [8.20789, 1.203386, 17.153368], [8.054148, 4.081269, 17.163638], [8.139128, 6.918758, 17.162262], [6.656327, 2.610594, 19.141452], [9.575157, -0.25945, 19.218399], [6.694814, 8.471356, 19.153393], [9.606734, 5.519332, 19.147195], [6.645655, -0.240322, 19.141945], [5.801739, 2.928614, 0.011003], [5.816464, 5.829277, 0.010311], [2.905946, 0.030712, 0.022486], [11.021047, 6.989782, 21.202403], [5.790906, 0.03016, 0.011382], [7.270583, 4.408313, 2.081288], [7.283967, 7.264128, 2.079829], [4.319044, 1.500986, 2.076675], [7.235469, -1.452546, 2.070248], [4.350022, 7.27994, 2.002089], [8.704346, 5.826872, 4.332677], [5.79187, 0.105251, 4.057388], [5.87204, 2.944171, 4.06779], [5.718536, 5.82159, 4.052972], [2.913002, -0.047637, 4.064802], [7.187555, 1.522155, 14.67554], [6.667065, 5.533905, 14.952823], [3.234437, 0.828647, 14.682754], [8.457402, 7.905664, 14.672598], [10.667318, 6.060278, 14.67994], [6.36972, 7.524214, 12.696617], [8.66028, 5.821366, 12.682026], [5.205542, 1.183444, 12.625305], [7.570407, -0.566195, 12.695731], [6.948162, 3.535003, 12.698076], [5.50121, -0.851024, 10.629316], [10.73721, 6.122085, 10.628302], [7.248894, 1.467919, 10.633837], [6.64674, 5.52282, 10.615578], [3.171247, 0.871391, 10.619941], [7.532166, -0.5244, 8.544528], [6.955506, 3.449117, 8.545105], [6.332074, 7.555479, 8.543573], [8.696434, 5.814015, 8.615929], [5.237172, 1.16135, 8.557861], [6.712868, 5.4562, 6.538204], [3.220616, 0.933399, 6.561388], [5.440623, -0.906796, 6.541668], [10.685673, 6.166426, 6.54531], [7.248372, 1.464805, 6.274316]]}}], "run_times": ["r²SCAN equation of state in the DFT code (1 atoms): 14 s on 16 vCPUs (Intel Xeon).", "vibrations with the learned potential PET-OMat (108 atoms): 63 s on 16 vCPUs (Intel Xeon).", "search for sites, and vibrations, with the learned potential PET-OMat, 4 runs (88 to 108 atoms): 69 to 206 s each on 16 vCPUs (AMD EPYC, Intel Xeon).", "r²SCAN relaxation, 4 runs (88 to 108 atoms): 119 to 204 s each on 16 vCPUs (AMD EPYC, Intel Xeon).", "r²SCAN relaxation, 11 runs (88 to 108 atoms): 327 to 1,364 s each on 60 vCPUs (AMD EPYC).", "search for the boundary's structure with the learned potential PET-OMat, 3 runs (88 to 100 atoms): 48 to 56 s each on 16 vCPUs (Intel Xeon)."]}